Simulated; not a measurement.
{"material": "Tl in Ta at 750 K", "family": "solutes at the grain boundaries of liners, plugs and other chip metals", "design": {"metal": "Ta", "solute": "Tl", "kelvin": 750}, "subject": "A solute's segregation to high-angle grain boundaries of a metal", "method": "The DFT code: r²SCAN with PAW at 420 eV and Gaussian smearing of 0.2 eV, extrapolated to none, with spin where the host is Co, and a starting spin on solutes that may keep one. One solute lies in a crystal of 96 to 128 atoms, or at one of three high-angle boundaries in a periodic bicrystal of 80 to 112. The learned potential PET-OMat (or PET-MAD, for Ti, and for O and F in Co, Mo and W) picks up to four sites at each, and DFT relaxes them. The boundaries' widths, the harmonic vibrations and the thermal expansion come from such a potential. White and Coghlan's isotherm combines the sites. Each energy is corrected, from DFT's stress, for the strain that the cell would release if the grain could swell or the boundary widen. The boundary's stiffness is the potential's.", "check_against_measurements": {"summary": "No usable free energy of one solute was found measured in any of these metals, so the checks are on others. On fourteen pairs in Cu, Ni, Al, Pt and Nb, the change between two solutes was 0.28 eV off, against 0.46 for predicting no change, and on ten in Fe it was 0.55 against 0.35, mostly since P and S were 1.1 and 0.7 eV too strong, with nearly every large change in the right direction. The measured values were about 0.6 of ours, so the error grows with the strength. Four pairs in hcp metals were checked, which is too few for a verdict. Ca and Y in Mg (−0.37 and −0.25 eV) were near the −0.32 and −0.27 that we derived from single boundaries' profiles (Mouhib 2024, whose own value from the peak is about −0.16, and Robson 2016). Co and Cr in Zr were too strong by 1.2 and 0.5 eV, against tracer diffusion's −0.07 and 0 (Corvalán Moya 2007), and the cause is unchecked. In an as-grown Ru film, which needn't be at equilibrium, one impurity that segregates in our calculation wasn't enriched at the boundaries (Wang and co-workers). Nothing checks the deepest site or the added volume, and the clean boundaries' energies, which the reports print, failed a check against hot metals, by threefold in W and Mo.", "properties": {"free energy of segregation to the boundaries": {"bar": "unchecked", "least_change_taken_as_resolved": "0.7 eV"}}, "failed": {"a clean boundary's energy": "an error in a change of 0.60 in the logarithm, against a bar of 0.30 and 0.50 for predicting no change"}}, "limits": "Three ordered boundaries stand for a polycrystal's. The sites fill independently, so solutes neither attract nor repel one another, beyond their own images 5 to 10 Å away. Whether the solute would dissolve or precipitate isn't tested. A site is set aside if the boundary rebuilds around it and stays so without the solute. In the small cell one grain can slide about 1 Å towards a solute. Such sites are kept, and their number is rough. A solute with no preference comes out near −0.05 eV, since the sites that are counted can make several monolayers. The boundaries in Ti, hcp Co and Au include twins or other boundaries of low energy, since some that are more general rebuild in the potential. r²SCAN in the DFT code gives hcp Co a fault of −75 mJ/m², against a measured 27 (Korner 1983), and magnetises Pd, which is held nonmagnetic here. The causes are unchecked. A solute with spin starts from one state in each cell, and no lower one is sought. In test cells of non-magnetic metals, of which only Cu's had a grain boundary, other starts lowered none by more than 0.13 eV, except Co in Au (0.7 eV). At the twist boundaries of Ti and hcp Co, the k-mesh lacks some of the cell's symmetry along its long axis, which the DFT code may warn of. The effect wasn't measured.", "values": [{"property": "volume that one dissolved atom adds", "value": 3.624, "unit": "Å³"}, {"property": "free energy of segregation to the boundaries", "value": -0.481, "unit": "eV"}, {"property": "segregation energy at the deepest site that was calculated", "value": -0.239, "unit": "eV"}], "free_energy_of_segregation_eV_by_kelvin": {"400": -0.348, "500": -0.384, "600": -0.421, "700": -0.461, "800": -0.501, "900": -0.543}, "report": "Ta is bcc here, with a = 3.305 Å and a bulk modulus of 202 GPa.\nIn the grain, Tl (in place of one Ta, 14 neighbours at 2.97–3.32 Å and the next at 4.67) changes the volume by +3.62 Å³, or +20% of one Ta atom's. The learned potential PET-OMat relaxed that cell, and r²SCAN relaxed it further.\nThe energy to move one Tl from the grain to each site, without vibrations, so that a negative one attracts it. The learned potential PET-OMat picked and first relaxed these sites, and r²SCAN in the DFT code relaxed them further wherever its forces asked for that. A site's number names a place in that clean boundary, and is the same for every solute in this metal. Its count can take in other sites that are nearly alike.\n  Σ11(332) tilt, clean 1.24 J/m² at 0 K:\n    -0.15 eV, counted as 7.8 sites/nm² (in place of one Ta, with the grains slid, 12 neighbours at 2.75–3.19 Å and the next at 4.42)\n    +0.12 eV, counted as 15.6 sites/nm² (in place of one Ta, with the grains slid, 14 neighbours at 2.93–3.50 Å and the next at 4.14)\n  Σ5(310) tilt, clean 1.55 J/m² at 0 K:\n    -0.22 eV, counted as 11.6 sites/nm² (in place of one Ta, 0.1 Å from site 2, 13 neighbours at 2.80–3.69 Å and the next at 4.47)\n    -0.08 eV, counted as 11.6 sites/nm² (in place of one Ta, 0.2 Å from site 1, with like sites only 2.94 Å apart, 12 neighbours at 2.78–3.46 Å and the next at 3.77)\n    -0.05 eV, counted as 11.6 sites/nm² (in place of one Ta, 0.1 Å from site 3, 14 neighbours at 2.90–3.88 Å and the next at 4.52)\n  Σ5(210) tilt, clean 1.50 J/m² at 0 K:\n    -0.24 eV, counted as 4.1 sites/nm² (in place of one Ta, 0.0 Å from site 2, 12 neighbours at 2.81–3.24 Å and the next at 4.44)\n    -0.23 eV, counted as 4.1 sites/nm² (in place of one Ta, 0.1 Å from site 3, with like sites only 2.63 Å apart, 12 neighbours at 2.75–3.29 Å and the next at 4.28)\n    -0.19 eV, counted as 4.1 sites/nm² (in place of one Ta, 0.1 Å from site 3, with like sites only 2.63 Å apart, 12 neighbours at 2.75–3.29 Å and the next at 4.29)\nTo the three boundaries together, at 750 K and a quarter of a monolayer, the free energy of segregation is -0.48 eV. It would be -0.20 without the vibrations and thermal expansion, which are the learned potential's, on the structures that it relaxed.", "cells": [{"cell": "clean grain", "k_mesh": [4, 4, 4], "energy_eV": -1272872.4726593425, "stress_GPa": [[-0.051, 0.0, -0.0], [0.0, -0.051, 0.0], [-0.0, 0.0, -0.051]], "total_site_moment_bohr_magnetons": 0.0, "start_made_by": "the ideal lattice", "start_angstrom": {"symbols": ["Ta", "Ta", "Ta", "Ta", "Ta", "Ta", "Ta", "Ta", "Ta", "Ta", "Ta", "Ta", "Ta", "Ta", "Ta", "Ta", "Ta", "Ta", "Ta", "Ta", "Ta", "Ta", "Ta", "Ta", "Ta", "Ta", "Ta", "Ta", "Ta", "Ta", "Ta", "Ta", "Ta", "Ta", "Ta", "Ta", "Ta", "Ta", "Ta", "Ta", "Ta", "Ta", "Ta", "Ta", "Ta", "Ta", "Ta", "Ta", "Ta", "Ta", "Ta", "Ta", "Ta", "Ta", "Ta", "Ta", "Ta", "Ta", "Ta", "Ta", "Ta", "Ta", "Ta", "Ta", "Ta", "Ta", "Ta", "Ta", "Ta", "Ta", "Ta", "Ta", "Ta", "Ta", "Ta", "Ta", "Ta", "Ta", "Ta", "Ta", "Ta", "Ta", "Ta", "Ta", "Ta", "Ta", "Ta", "Ta", "Ta", "Ta", "Ta", "Ta", "Ta", "Ta", "Ta", "Ta", "Ta", "Ta", "Ta", "Ta", "Ta", "Ta", "Ta", "Ta", "Ta", "Ta", "Ta", "Ta", "Ta", "Ta", "Ta", "Ta", "Ta", "Ta", "Ta", "Ta", "Ta", "Ta", "Ta", "Ta", "Ta", "Ta", "Ta", "Ta", "Ta", "Ta", "Ta", "Ta"], "cell": [[13.2208, 0.0, 0.0], [0.0, 13.2208, 0.0], [0.0, 0.0, 13.2208]], "positions": [[0.0, 0.0, 0.0], [1.6526, 1.6526, 1.6526], [0.0, 0.0, 3.3052], [1.6526, 1.6526, 4.9578], [0.0, 0.0, 6.6104], [1.6526, 1.6526, 8.263], [0.0, 0.0, 9.9156], [1.6526, 1.6526, 11.5682], [0.0, 3.3052, 0.0], [1.6526, 4.9578, 1.6526], [0.0, 3.3052, 3.3052], [1.6526, 4.9578, 4.9578], [0.0, 3.3052, 6.6104], [1.6526, 4.9578, 8.263], [0.0, 3.3052, 9.9156], [1.6526, 4.9578, 11.5682], [0.0, 6.6104, 0.0], [1.6526, 8.263, 1.6526], [0.0, 6.6104, 3.3052], [1.6526, 8.263, 4.9578], [0.0, 6.6104, 6.6104], [1.6526, 8.263, 8.263], [0.0, 6.6104, 9.9156], [1.6526, 8.263, 11.5682], [0.0, 9.9156, 0.0], [1.6526, 11.5682, 1.6526], [0.0, 9.9156, 3.3052], [1.6526, 11.5682, 4.9578], [0.0, 9.9156, 6.6104], [1.6526, 11.5682, 8.263], [0.0, 9.9156, 9.9156], [1.6526, 11.5682, 11.5682], [3.3052, 0.0, 0.0], [4.9578, 1.6526, 1.6526], [3.3052, 0.0, 3.3052], [4.9578, 1.6526, 4.9578], [3.3052, 0.0, 6.6104], [4.9578, 1.6526, 8.263], [3.3052, 0.0, 9.9156], [4.9578, 1.6526, 11.5682], [3.3052, 3.3052, 0.0], [4.9578, 4.9578, 1.6526], [3.3052, 3.3052, 3.3052], [4.9578, 4.9578, 4.9578], [3.3052, 3.3052, 6.6104], [4.9578, 4.9578, 8.263], [3.3052, 3.3052, 9.9156], [4.9578, 4.9578, 11.5682], [3.3052, 6.6104, 0.0], [4.9578, 8.263, 1.6526], [3.3052, 6.6104, 3.3052], [4.9578, 8.263, 4.9578], [3.3052, 6.6104, 6.6104], [4.9578, 8.263, 8.263], [3.3052, 6.6104, 9.9156], [4.9578, 8.263, 11.5682], [3.3052, 9.9156, 0.0], [4.9578, 11.5682, 1.6526], [3.3052, 9.9156, 3.3052], [4.9578, 11.5682, 4.9578], [3.3052, 9.9156, 6.6104], [4.9578, 11.5682, 8.263], [3.3052, 9.9156, 9.9156], [4.9578, 11.5682, 11.5682], [6.6104, 0.0, 0.0], [8.263, 1.6526, 1.6526], [6.6104, 0.0, 3.3052], [8.263, 1.6526, 4.9578], [6.6104, 0.0, 6.6104], [8.263, 1.6526, 8.263], [6.6104, 0.0, 9.9156], [8.263, 1.6526, 11.5682], [6.6104, 3.3052, 0.0], [8.263, 4.9578, 1.6526], [6.6104, 3.3052, 3.3052], [8.263, 4.9578, 4.9578], [6.6104, 3.3052, 6.6104], [8.263, 4.9578, 8.263], [6.6104, 3.3052, 9.9156], [8.263, 4.9578, 11.5682], [6.6104, 6.6104, 0.0], [8.263, 8.263, 1.6526], [6.6104, 6.6104, 3.3052], [8.263, 8.263, 4.9578], [6.6104, 6.6104, 6.6104], [8.263, 8.263, 8.263], [6.6104, 6.6104, 9.9156], [8.263, 8.263, 11.5682], [6.6104, 9.9156, 0.0], [8.263, 11.5682, 1.6526], [6.6104, 9.9156, 3.3052], [8.263, 11.5682, 4.9578], [6.6104, 9.9156, 6.6104], [8.263, 11.5682, 8.263], [6.6104, 9.9156, 9.9156], [8.263, 11.5682, 11.5682], [9.9156, 0.0, 0.0], [11.5682, 1.6526, 1.6526], [9.9156, 0.0, 3.3052], [11.5682, 1.6526, 4.9578], [9.9156, 0.0, 6.6104], [11.5682, 1.6526, 8.263], [9.9156, 0.0, 9.9156], [11.5682, 1.6526, 11.5682], [9.9156, 3.3052, 0.0], [11.5682, 4.9578, 1.6526], [9.9156, 3.3052, 3.3052], [11.5682, 4.9578, 4.9578], [9.9156, 3.3052, 6.6104], [11.5682, 4.9578, 8.263], [9.9156, 3.3052, 9.9156], [11.5682, 4.9578, 11.5682], [9.9156, 6.6104, 0.0], [11.5682, 8.263, 1.6526], [9.9156, 6.6104, 3.3052], [11.5682, 8.263, 4.9578], [9.9156, 6.6104, 6.6104], [11.5682, 8.263, 8.263], [9.9156, 6.6104, 9.9156], [11.5682, 8.263, 11.5682], [9.9156, 9.9156, 0.0], [11.5682, 11.5682, 1.6526], [9.9156, 9.9156, 3.3052], [11.5682, 11.5682, 4.9578], [9.9156, 9.9156, 6.6104], [11.5682, 11.5682, 8.263], [9.9156, 9.9156, 9.9156], [11.5682, 11.5682, 11.5682]]}, "relaxed_by_dft_angstrom": {"symbols": ["Ta", "Ta", "Ta", "Ta", "Ta", "Ta", "Ta", "Ta", "Ta", "Ta", "Ta", "Ta", "Ta", "Ta", "Ta", "Ta", "Ta", "Ta", "Ta", "Ta", "Ta", "Ta", "Ta", "Ta", "Ta", "Ta", "Ta", "Ta", "Ta", "Ta", "Ta", "Ta", "Ta", "Ta", "Ta", "Ta", "Ta", "Ta", "Ta", "Ta", "Ta", "Ta", "Ta", "Ta", "Ta", "Ta", "Ta", "Ta", "Ta", "Ta", "Ta", "Ta", "Ta", "Ta", "Ta", "Ta", "Ta", "Ta", "Ta", "Ta", "Ta", "Ta", "Ta", "Ta", "Ta", "Ta", "Ta", "Ta", "Ta", "Ta", "Ta", "Ta", "Ta", "Ta", "Ta", "Ta", "Ta", "Ta", "Ta", "Ta", "Ta", "Ta", "Ta", "Ta", "Ta", "Ta", "Ta", "Ta", "Ta", "Ta", "Ta", "Ta", "Ta", "Ta", "Ta", "Ta", "Ta", "Ta", "Ta", "Ta", "Ta", "Ta", "Ta", "Ta", "Ta", "Ta", "Ta", "Ta", "Ta", "Ta", "Ta", "Ta", "Ta", "Ta", "Ta", "Ta", "Ta", "Ta", "Ta", "Ta", "Ta", "Ta", "Ta", "Ta", "Ta", "Ta", "Ta", "Ta"], "cell": [[13.2208, 0.0, 0.0], [0.0, 13.2208, 0.0], [0.0, 0.0, 13.2208]], "positions": [[-0.0, -0.0, -0.0], [1.6526, 1.6526, 1.6526], [-0.0, -0.0, 3.3052], [1.6526, 1.6526, 4.9578], [-0.0, -0.0, 6.6104], [1.6526, 1.6526, 8.263], [-0.0, -0.0, 9.9156], [1.6526, 1.6526, 11.5682], [-0.0, 3.3052, -0.0], [1.6526, 4.9578, 1.6526], [-0.0, 3.3052, 3.3052], [1.6526, 4.9578, 4.9578], [-0.0, 3.3052, 6.6104], [1.6526, 4.9578, 8.263], [-0.0, 3.3052, 9.9156], [1.6526, 4.9578, 11.5682], [-0.0, 6.6104, -0.0], [1.6526, 8.263, 1.6526], [-0.0, 6.6104, 3.3052], [1.6526, 8.263, 4.9578], [-0.0, 6.6104, 6.6104], [1.6526, 8.263, 8.263], [-0.0, 6.6104, 9.9156], [1.6526, 8.263, 11.5682], [-0.0, 9.9156, -0.0], [1.6526, 11.5682, 1.6526], [-0.0, 9.9156, 3.3052], [1.6526, 11.5682, 4.9578], [-0.0, 9.9156, 6.6104], [1.6526, 11.5682, 8.263], [-0.0, 9.9156, 9.9156], [1.6526, 11.5682, 11.5682], [3.3052, -0.0, -0.0], [4.9578, 1.6526, 1.6526], [3.3052, -0.0, 3.3052], [4.9578, 1.6526, 4.9578], [3.3052, -0.0, 6.6104], [4.9578, 1.6526, 8.263], [3.3052, -0.0, 9.9156], [4.9578, 1.6526, 11.5682], [3.3052, 3.3052, -0.0], [4.9578, 4.9578, 1.6526], [3.3052, 3.3052, 3.3052], [4.9578, 4.9578, 4.9578], [3.3052, 3.3052, 6.6104], [4.9578, 4.9578, 8.263], [3.3052, 3.3052, 9.9156], [4.9578, 4.9578, 11.5682], [3.3052, 6.6104, -0.0], [4.9578, 8.263, 1.6526], [3.3052, 6.6104, 3.3052], [4.9578, 8.263, 4.9578], [3.3052, 6.6104, 6.6104], [4.9578, 8.263, 8.263], [3.3052, 6.6104, 9.9156], [4.9578, 8.263, 11.5682], [3.3052, 9.9156, -0.0], [4.9578, 11.5682, 1.6526], [3.3052, 9.9156, 3.3052], [4.9578, 11.5682, 4.9578], [3.3052, 9.9156, 6.6104], [4.9578, 11.5682, 8.263], [3.3052, 9.9156, 9.9156], [4.9578, 11.5682, 11.5682], [6.6104, -0.0, -0.0], [8.263, 1.6526, 1.6526], [6.6104, -0.0, 3.3052], [8.263, 1.6526, 4.9578], [6.6104, -0.0, 6.6104], [8.263, 1.6526, 8.263], [6.6104, -0.0, 9.9156], [8.263, 1.6526, 11.5682], [6.6104, 3.3052, -0.0], [8.263, 4.9578, 1.6526], [6.6104, 3.3052, 3.3052], [8.263, 4.9578, 4.9578], [6.6104, 3.3052, 6.6104], [8.263, 4.9578, 8.263], [6.6104, 3.3052, 9.9156], [8.263, 4.9578, 11.5682], [6.6104, 6.6104, -0.0], [8.263, 8.263, 1.6526], [6.6104, 6.6104, 3.3052], [8.263, 8.263, 4.9578], [6.6104, 6.6104, 6.6104], [8.263, 8.263, 8.263], [6.6104, 6.6104, 9.9156], [8.263, 8.263, 11.5682], [6.6104, 9.9156, -0.0], [8.263, 11.5682, 1.6526], [6.6104, 9.9156, 3.3052], [8.263, 11.5682, 4.9578], [6.6104, 9.9156, 6.6104], [8.263, 11.5682, 8.263], [6.6104, 9.9156, 9.9156], [8.263, 11.5682, 11.5682], [9.9156, -0.0, -0.0], [11.5682, 1.6526, 1.6526], [9.9156, -0.0, 3.3052], [11.5682, 1.6526, 4.9578], [9.9156, -0.0, 6.6104], [11.5682, 1.6526, 8.263], [9.9156, -0.0, 9.9156], [11.5682, 1.6526, 11.5682], [9.9156, 3.3052, -0.0], [11.5682, 4.9578, 1.6526], [9.9156, 3.3052, 3.3052], [11.5682, 4.9578, 4.9578], [9.9156, 3.3052, 6.6104], [11.5682, 4.9578, 8.263], [9.9156, 3.3052, 9.9156], [11.5682, 4.9578, 11.5682], [9.9156, 6.6104, -0.0], [11.5682, 8.263, 1.6526], [9.9156, 6.6104, 3.3052], [11.5682, 8.263, 4.9578], [9.9156, 6.6104, 6.6104], [11.5682, 8.263, 8.263], [9.9156, 6.6104, 9.9156], [11.5682, 8.263, 11.5682], [9.9156, 9.9156, -0.0], [11.5682, 11.5682, 1.6526], [9.9156, 9.9156, 3.3052], [11.5682, 11.5682, 4.9578], [9.9156, 9.9156, 6.6104], [11.5682, 11.5682, 8.263], [9.9156, 9.9156, 9.9156], [11.5682, 11.5682, 11.5682]]}}, {"cell": "grain with one Tl", "site": "in place of one Ta, 14 neighbours at 2.97–3.32 Å and the next at 4.67", "energy_from_the_grain_eV": 0.0, "k_mesh": [4, 4, 4], "energy_eV": -1274385.9836659173, "stress_GPa": [[-0.3683, -0.0, -0.0], [-0.0, -0.3683, -0.0], [-0.0, -0.0, -0.3683]], "total_site_moment_bohr_magnetons": 0.0, "start_made_by": "relaxation in the learned potential PET-OMat", "start_angstrom": {"symbols": ["Tl", "Ta", "Ta", "Ta", "Ta", "Ta", "Ta", "Ta", "Ta", "Ta", "Ta", "Ta", "Ta", "Ta", "Ta", "Ta", "Ta", "Ta", "Ta", "Ta", "Ta", "Ta", "Ta", "Ta", "Ta", "Ta", "Ta", "Ta", "Ta", "Ta", "Ta", "Ta", "Ta", "Ta", "Ta", "Ta", "Ta", "Ta", "Ta", "Ta", "Ta", "Ta", "Ta", "Ta", "Ta", "Ta", "Ta", "Ta", "Ta", "Ta", "Ta", "Ta", "Ta", "Ta", "Ta", "Ta", "Ta", "Ta", "Ta", "Ta", "Ta", "Ta", "Ta", "Ta", "Ta", "Ta", "Ta", "Ta", "Ta", "Ta", "Ta", "Ta", "Ta", "Ta", "Ta", "Ta", "Ta", "Ta", "Ta", "Ta", "Ta", "Ta", "Ta", "Ta", "Ta", "Ta", "Ta", "Ta", "Ta", "Ta", "Ta", "Ta", "Ta", "Ta", "Ta", "Ta", "Ta", "Ta", "Ta", "Ta", "Ta", "Ta", "Ta", "Ta", "Ta", "Ta", "Ta", "Ta", "Ta", "Ta", "Ta", "Ta", "Ta", "Ta", "Ta", "Ta", "Ta", "Ta", "Ta", "Ta", "Ta", "Ta", "Ta", "Ta", "Ta", "Ta", "Ta", "Ta"], "cell": [[13.2208, 0.0, 0.0], [0.0, 13.2208, 0.0], [0.0, 0.0, 13.2208]], "positions": [[0.000457, 0.001355, 0.004553], [1.711674, 1.712573, 1.71577], [0.000457, 0.001355, 3.322484], [1.648322, 1.64922, 4.949903], [0.000457, 0.001355, 6.614953], [1.648322, 1.64922, 8.280003], [0.000457, 0.001355, 9.907422], [1.711674, 1.712573, 11.514136], [0.000457, 3.319286, 0.004553], [1.648322, 4.946705, 1.652418], [0.000457, 3.310458, 3.313656], [1.651276, 4.964979, 4.968176], [0.000457, 3.303941, 6.614953], [1.651276, 4.964979, 8.261729], [0.000457, 3.310458, 9.91625], [1.648322, 4.946705, 11.577488], [0.000457, 6.611755, 0.004553], [1.648322, 8.276805, 1.652418], [0.000457, 6.611755, 3.307139], [1.651276, 8.258532, 4.968176], [0.000457, 6.611755, 6.614953], [1.651276, 8.258532, 8.261729], [0.000457, 6.611755, 9.922767], [1.648322, 8.276805, 11.577488], [0.000457, 9.904224, 0.004553], [1.711674, 11.510938, 1.71577], [0.000457, 9.913052, 3.313656], [1.648322, 11.574291, 4.949903], [0.000457, 9.91957, 6.614953], [1.648322, 11.574291, 8.280003], [0.000457, 9.913052, 9.91625], [1.711674, 11.510938, 11.514136], [3.318388, 0.001355, 0.004553], [4.945807, 1.64922, 1.652418], [3.30956, 0.001355, 3.313656], [4.964081, 1.652174, 4.968176], [3.303043, 0.001355, 6.614953], [4.964081, 1.652174, 8.261729], [3.30956, 0.001355, 9.91625], [4.945807, 1.64922, 11.577488], [3.30956, 3.310458, 0.004553], [4.964081, 4.964979, 1.655371], [3.326279, 3.327177, 3.330375], [4.959801, 4.960699, 4.963896], [3.299703, 3.300601, 6.614953], [4.959801, 4.960699, 8.266009], [3.326279, 3.327177, 9.899531], [4.964081, 4.964979, 11.574534], [3.303043, 6.611755, 0.004553], [4.964081, 8.258532, 1.655371], [3.299703, 6.611755, 3.303799], [4.959801, 8.262812, 4.963896], [3.305952, 6.611755, 6.614953], [4.959801, 8.262812, 8.266009], [3.299703, 6.611755, 9.926107], [4.964081, 8.258532, 11.574534], [3.30956, 9.913052, 0.004553], [4.945807, 11.574291, 1.652418], [3.326279, 9.896333, 3.330375], [4.964081, 11.571337, 4.968176], [3.299703, 9.922909, 6.614953], [4.964081, 11.571337, 8.261729], [3.326279, 9.896333, 9.899531], [4.945807, 11.574291, 11.577488], [6.610857, 0.001355, 0.004553], [8.275907, 1.64922, 1.652418], [6.610857, 0.001355, 3.307139], [8.257634, 1.652174, 4.968176], [6.610857, 0.001355, 6.614953], [8.257634, 1.652174, 8.261729], [6.610857, 0.001355, 9.922767], [8.275907, 1.64922, 11.577488], [6.610857, 3.303941, 0.004553], [8.257634, 4.964979, 1.655371], [6.610857, 3.300601, 3.303799], [8.261914, 4.960699, 4.963896], [6.610857, 3.30685, 6.614953], [8.261914, 4.960699, 8.266009], [6.610857, 3.300601, 9.926107], [8.257634, 4.964979, 11.574534], [6.610857, 6.611755, 0.004553], [8.257634, 8.258532, 1.655371], [6.610857, 6.611755, 3.310047], [8.261914, 8.262812, 4.963896], [6.610857, 6.611755, 6.614953], [8.261914, 8.262812, 8.266009], [6.610857, 6.611755, 9.919858], [8.257634, 8.258532, 11.574534], [6.610857, 9.91957, 0.004553], [8.275907, 11.574291, 1.652418], [6.610857, 9.922909, 3.303799], [8.257634, 11.571337, 4.968176], [6.610857, 9.916661, 6.614953], [8.257634, 11.571337, 8.261729], [6.610857, 9.922909, 9.926107], [8.275907, 11.574291, 11.577488], [9.903326, 0.001355, 0.004553], [11.51004, 1.712573, 1.71577], [9.912154, 0.001355, 3.313656], [11.573392, 1.64922, 4.949903], [9.918671, 0.001355, 6.614953], [11.573392, 1.64922, 8.280003], [9.912154, 0.001355, 9.91625], [11.51004, 1.712573, 11.514136], [9.912154, 3.310458, 0.004553], [11.573392, 4.946705, 1.652418], [9.895435, 3.327177, 3.330375], [11.570438, 4.964979, 4.968176], [9.922011, 3.300601, 6.614953], [11.570438, 4.964979, 8.261729], [9.895435, 3.327177, 9.899531], [11.573392, 4.946705, 11.577488], [9.918671, 6.611755, 0.004553], [11.573392, 8.276805, 1.652418], [9.922011, 6.611755, 3.303799], [11.570438, 8.258532, 4.968176], [9.915763, 6.611755, 6.614953], [11.570438, 8.258532, 8.261729], [9.922011, 6.611755, 9.926107], [11.573392, 8.276805, 11.577488], [9.912154, 9.913052, 0.004553], [11.51004, 11.510938, 1.71577], [9.895435, 9.896333, 3.330375], [11.573392, 11.574291, 4.949903], [9.922011, 9.922909, 6.614953], [11.573392, 11.574291, 8.280003], [9.895435, 9.896333, 9.899531], [11.51004, 11.510938, 11.514136]]}, "relaxed_by_dft_angstrom": {"symbols": ["Tl", "Ta", "Ta", "Ta", "Ta", "Ta", "Ta", "Ta", "Ta", "Ta", "Ta", "Ta", "Ta", "Ta", "Ta", "Ta", "Ta", "Ta", "Ta", "Ta", "Ta", "Ta", "Ta", "Ta", "Ta", "Ta", "Ta", "Ta", "Ta", "Ta", "Ta", "Ta", "Ta", "Ta", "Ta", "Ta", "Ta", "Ta", "Ta", "Ta", "Ta", "Ta", "Ta", "Ta", "Ta", "Ta", "Ta", "Ta", "Ta", "Ta", "Ta", "Ta", "Ta", "Ta", "Ta", "Ta", "Ta", "Ta", "Ta", "Ta", "Ta", "Ta", "Ta", "Ta", "Ta", "Ta", "Ta", "Ta", "Ta", "Ta", "Ta", "Ta", "Ta", "Ta", "Ta", "Ta", "Ta", "Ta", "Ta", "Ta", "Ta", "Ta", "Ta", "Ta", "Ta", "Ta", "Ta", "Ta", "Ta", "Ta", "Ta", "Ta", "Ta", "Ta", "Ta", "Ta", "Ta", "Ta", "Ta", "Ta", "Ta", "Ta", "Ta", "Ta", "Ta", "Ta", "Ta", "Ta", "Ta", "Ta", "Ta", "Ta", "Ta", "Ta", "Ta", "Ta", "Ta", "Ta", "Ta", "Ta", "Ta", "Ta", "Ta", "Ta", "Ta", "Ta", "Ta", "Ta"], "cell": [[13.2208, 0.0, 0.0], [0.0, 13.2208, 0.0], [0.0, 0.0, 13.2208]], "positions": [[0.000457, 0.001355, 0.004553], [1.712334, 1.713232, 1.71643], [0.000457, 0.001355, 3.329407], [1.649331, 1.650229, 4.957173], [0.000457, 0.001355, 6.614953], [1.649331, 1.650229, 8.272733], [0.000457, 0.001355, 9.900498], [1.712334, 1.713232, 11.513476], [0.000457, 3.32621, 0.004553], [1.649331, 4.953975, 1.653427], [0.000457, 3.306642, 3.30984], [1.650113, 4.96262, 4.965817], [0.000457, 3.306994, 6.614953], [1.650113, 4.96262, 8.264088], [0.000457, 3.306642, 9.920066], [1.649331, 4.953975, 11.576479], [0.000457, 6.611755, 0.004553], [1.649331, 8.269535, 1.653427], [0.000457, 6.611755, 3.310191], [1.650113, 8.260891, 4.965817], [0.000457, 6.611755, 6.614953], [1.650113, 8.260891, 8.264088], [0.000457, 6.611755, 9.919714], [1.649331, 8.269535, 11.576479], [0.000457, 9.897301, 0.004553], [1.712334, 11.510278, 1.71643], [0.000457, 9.916868, 3.30984], [1.649331, 11.573281, 4.957173], [0.000457, 9.916517, 6.614953], [1.649331, 11.573281, 8.272733], [0.000457, 9.916868, 9.920066], [1.712334, 11.510278, 11.513476], [3.325311, 0.001355, 0.004553], [4.953077, 1.650229, 1.653427], [3.305744, 0.001355, 3.30984], [4.961722, 1.651011, 4.965817], [3.306096, 0.001355, 6.614953], [4.961722, 1.651011, 8.264088], [3.305744, 0.001355, 9.920066], [4.953077, 1.650229, 11.576479], [3.305744, 3.306642, 0.004553], [4.961722, 4.96262, 1.654209], [3.325475, 3.326373, 3.329571], [4.959707, 4.960605, 4.963803], [3.297613, 3.298511, 6.614953], [4.959707, 4.960605, 8.266103], [3.325475, 3.326373, 9.900335], [4.961722, 4.96262, 11.575697], [3.306096, 6.611755, 0.004553], [4.961722, 8.260891, 1.654209], [3.297613, 6.611755, 3.301708], [4.959707, 8.262906, 4.963803], [3.311637, 6.611755, 6.614953], [4.959707, 8.262906, 8.266103], [3.297613, 6.611755, 9.928197], [4.961722, 8.260891, 11.575697], [3.305744, 9.916868, 0.004553], [4.953077, 11.573281, 1.653427], [3.325475, 9.897137, 3.329571], [4.961722, 11.572499, 4.965817], [3.297613, 9.925, 6.614953], [4.961722, 11.572499, 8.264088], [3.325475, 9.897137, 9.900335], [4.953077, 11.573281, 11.576479], [6.610857, 0.001355, 0.004553], [8.268637, 1.650229, 1.653427], [6.610857, 0.001355, 3.310191], [8.259993, 1.651011, 4.965817], [6.610857, 0.001355, 6.614953], [8.259993, 1.651011, 8.264088], [6.610857, 0.001355, 9.919714], [8.268637, 1.650229, 11.576479], [6.610857, 3.306994, 0.004553], [8.259993, 4.96262, 1.654209], [6.610857, 3.298511, 3.301708], [8.262007, 4.960605, 4.963803], [6.610857, 3.312535, 6.614953], [8.262007, 4.960605, 8.266103], [6.610857, 3.298511, 9.928197], [8.259993, 4.96262, 11.575697], [6.610857, 6.611755, 0.004553], [8.259993, 8.260891, 1.654209], [6.610857, 6.611755, 3.315733], [8.262007, 8.262906, 4.963803], [6.610857, 6.611755, 6.614953], [8.262007, 8.262906, 8.266103], [6.610857, 6.611755, 9.914173], [8.259993, 8.260891, 11.575697], [6.610857, 9.916517, 0.004553], [8.268637, 11.573281, 1.653427], [6.610857, 9.925, 3.301708], [8.259993, 11.572499, 4.965817], [6.610857, 9.910975, 6.614953], [8.259993, 11.572499, 8.264088], [6.610857, 9.925, 9.928197], [8.268637, 11.573281, 11.576479], [9.896403, 0.001355, 0.004553], [11.50938, 1.713232, 1.71643], [9.91597, 0.001355, 3.30984], [11.572383, 1.650229, 4.957173], [9.915618, 0.001355, 6.614953], [11.572383, 1.650229, 8.272733], [9.91597, 0.001355, 9.920066], [11.50938, 1.713232, 11.513476], [9.91597, 3.306642, 0.004553], [11.572383, 4.953975, 1.653427], [9.896239, 3.326373, 3.329571], [11.571601, 4.96262, 4.965817], [9.924102, 3.298511, 6.614953], [11.571601, 4.96262, 8.264088], [9.896239, 3.326373, 9.900335], [11.572383, 4.953975, 11.576479], [9.915618, 6.611755, 0.004553], [11.572383, 8.269535, 1.653427], [9.924102, 6.611755, 3.301708], [11.571601, 8.260891, 4.965817], [9.910077, 6.611755, 6.614953], [11.571601, 8.260891, 8.264088], [9.924102, 6.611755, 9.928197], [11.572383, 8.269535, 11.576479], [9.91597, 9.916868, 0.004553], [11.50938, 11.510278, 1.71643], [9.896239, 9.897137, 3.329571], [11.572383, 11.573281, 4.957173], [9.924102, 9.925, 6.614953], [11.572383, 11.573281, 8.272733], [9.896239, 9.897137, 9.900335], [11.50938, 11.510278, 11.513476]]}}, {"cell": "clean Σ11(332) tilt boundary", "k_mesh": [4, 6, 1], "energy_eV": -795537.3763485311, "stress_GPa": [[-1.1712, 0.0, -0.0], [0.0, -0.2354, -0.0], [-0.0, -0.0, 0.5971]], "total_site_moment_bohr_magnetons": 0.0, "start_made_by": "relaxation in the learned potential PET-OMat", "start_angstrom": {"symbols": ["Ta", "Ta", "Ta", "Ta", "Ta", "Ta", "Ta", "Ta", "Ta", "Ta", "Ta", "Ta", "Ta", "Ta", "Ta", "Ta", "Ta", "Ta", "Ta", "Ta", "Ta", "Ta", "Ta", "Ta", "Ta", "Ta", "Ta", "Ta", "Ta", "Ta", "Ta", "Ta", "Ta", "Ta", "Ta", "Ta", "Ta", "Ta", "Ta", "Ta", "Ta", "Ta", "Ta", "Ta", "Ta", "Ta", "Ta", "Ta", "Ta", "Ta", "Ta", "Ta", "Ta", "Ta", "Ta", "Ta", "Ta", "Ta", "Ta", "Ta", "Ta", "Ta", "Ta", "Ta", "Ta", "Ta", "Ta", "Ta", "Ta", "Ta", "Ta", "Ta", "Ta", "Ta", "Ta", "Ta", "Ta", "Ta", "Ta", "Ta"], "cell": [[9.348517, -0.0, 0.0], [0.0, 5.481054, 0.0], [0.0, 0.0, 28.438871]], "positions": [[5.85317, 3.288017, 21.998238], [8.190299, 1.697845, 22.157247], [5.85317, 0.303761, 23.309575], [8.190299, 4.204985, 23.75922], [5.85317, 2.772866, 24.645534], [8.190299, 1.244891, 25.220324], [5.85317, 5.255271, 26.006333], [8.190299, 3.755041, 26.669525], [5.85317, 2.259734, 27.398179], [8.190299, 0.774273, 28.089296], [1.178911, 4.753083, 0.368578], [3.51604, 3.267622, 1.059695], [1.178911, 1.772315, 1.788349], [3.51604, 0.272085, 2.45154], [1.178911, 4.282465, 3.23755], [3.51604, 2.75449, 3.81234], [1.178911, 1.322371, 4.698653], [3.51604, 5.223596, 5.148298], [1.178911, 3.829511, 6.300626], [3.51604, 2.239339, 6.459635], [5.85317, 0.54749, 20.679071], [3.51604, 4.438372, 20.520062], [5.85317, 3.044288, 19.367734], [3.51604, 1.464458, 18.918089], [5.85317, 0.032339, 18.031776], [3.51604, 3.985418, 17.456985], [5.85317, 2.514744, 16.670976], [3.51604, 1.014514, 16.007784], [5.85317, 5.000261, 15.27913], [3.51604, 3.5148, 14.588013], [5.85317, 2.012556, 13.86986], [3.51604, 0.527095, 13.178743], [5.85317, 4.512842, 12.450089], [3.51604, 3.012612, 11.786898], [5.85317, 1.541938, 11.000888], [3.51604, 5.495017, 10.426098], [5.85317, 4.062898, 9.539785], [3.51604, 2.483068, 9.09014], [5.85317, 1.088984, 7.937812], [3.51604, 4.979866, 7.778803], [1.178911, 3.288017, 21.998238], [3.51604, 1.697845, 22.157247], [1.178911, 0.303761, 23.309575], [3.51604, 4.204985, 23.75922], [1.178911, 2.772866, 24.645534], [3.51604, 1.244891, 25.220324], [1.178911, 5.255271, 26.006333], [3.51604, 3.755041, 26.669525], [1.178911, 2.259734, 27.398179], [3.51604, 0.774273, 28.089296], [5.85317, 4.753083, 0.368578], [8.190299, 3.267622, 1.059695], [5.85317, 1.772315, 1.788349], [8.190299, 0.272085, 2.45154], [5.85317, 4.282465, 3.23755], [8.190299, 2.75449, 3.81234], [5.85317, 1.322371, 4.698653], [8.190299, 5.223596, 5.148298], [5.85317, 3.829511, 6.300626], [8.190299, 2.239339, 6.459635], [1.178911, 0.54749, 20.679071], [8.190299, 4.438372, 20.520062], [1.178911, 3.044288, 19.367734], [8.190299, 1.464458, 18.918089], [1.178911, 0.032339, 18.031776], [8.190299, 3.985418, 17.456985], [1.178911, 2.514744, 16.670976], [8.190299, 1.014514, 16.007784], [1.178911, 5.000261, 15.27913], [8.190299, 3.5148, 14.588013], [1.178911, 2.012556, 13.86986], [8.190299, 0.527095, 13.178743], [1.178911, 4.512842, 12.450089], [8.190299, 3.012612, 11.786898], [1.178911, 1.541938, 11.000888], [8.190299, 5.495017, 10.426098], [1.178911, 4.062898, 9.539785], [8.190299, 2.483068, 9.09014], [1.178911, 1.088984, 7.937812], [8.190299, 4.979866, 7.778803]]}, "relaxed_by_dft_angstrom": {"symbols": ["Ta", "Ta", "Ta", "Ta", "Ta", "Ta", "Ta", "Ta", "Ta", "Ta", "Ta", "Ta", "Ta", "Ta", "Ta", "Ta", "Ta", "Ta", "Ta", "Ta", "Ta", "Ta", "Ta", "Ta", "Ta", "Ta", "Ta", "Ta", "Ta", "Ta", "Ta", "Ta", "Ta", "Ta", "Ta", "Ta", "Ta", "Ta", "Ta", "Ta", "Ta", "Ta", "Ta", "Ta", "Ta", "Ta", "Ta", "Ta", "Ta", "Ta", "Ta", "Ta", "Ta", "Ta", "Ta", "Ta", "Ta", "Ta", "Ta", "Ta", "Ta", "Ta", "Ta", "Ta", "Ta", "Ta", "Ta", "Ta", "Ta", "Ta", "Ta", "Ta", "Ta", "Ta", "Ta", "Ta", "Ta", "Ta", "Ta", "Ta"], "cell": [[9.348517, 0.0, 0.0], [0.0, 5.481054, 0.0], [0.0, 0.0, 28.438871]], "positions": [[5.85317, 3.276907, 22.007312], [8.190299, 1.690925, 22.125969], [5.85317, 0.286751, 23.280063], [8.190299, 4.209502, 23.778379], [5.85317, 2.76092, 24.634595], [8.190299, 1.24872, 25.24678], [5.85317, 5.25203, 25.992654], [8.190299, 3.761861, 26.69059], [5.85317, 2.259478, 27.392755], [8.190299, 0.776285, 28.102519], [1.178911, 4.751072, 0.355355], [3.51604, 3.267878, 1.065118], [1.178911, 1.765496, 1.767283], [3.51604, 0.275326, 2.46522], [1.178911, 4.278636, 3.211094], [3.51604, 2.766436, 3.823278], [1.178911, 1.317854, 4.679494], [3.51604, 5.240605, 5.17781], [1.178911, 3.836431, 6.331905], [3.51604, 2.250449, 6.450561], [5.85317, 0.53638, 20.669997], [3.51604, 4.431452, 20.55134], [5.85317, 3.027278, 19.397246], [3.51604, 1.468975, 18.89893], [5.85317, 0.020393, 18.042714], [3.51604, 3.989247, 17.430529], [5.85317, 2.511503, 16.684655], [3.51604, 1.021334, 15.986719], [5.85317, 5.000005, 15.284554], [3.51604, 3.516812, 14.57479], [5.85317, 2.010545, 13.883083], [3.51604, 0.527351, 13.17332], [5.85317, 4.506023, 12.471155], [3.51604, 3.015853, 11.773218], [5.85317, 1.538109, 11.027344], [3.51604, 5.506963, 10.41516], [5.85317, 4.058381, 9.558944], [3.51604, 2.500078, 9.060628], [5.85317, 1.095904, 7.906533], [3.51604, 4.990976, 7.787877], [1.178911, 3.276907, 22.007312], [3.51604, 1.690925, 22.125969], [1.178911, 0.286751, 23.280063], [3.51604, 4.209502, 23.778379], [1.178911, 2.76092, 24.634595], [3.51604, 1.24872, 25.24678], [1.178911, 5.25203, 25.992654], [3.51604, 3.761861, 26.69059], [1.178911, 2.259478, 27.392755], [3.51604, 0.776285, 28.102519], [5.85317, 4.751072, 0.355355], [8.190299, 3.267878, 1.065118], [5.85317, 1.765496, 1.767283], [8.190299, 0.275326, 2.46522], [5.85317, 4.278636, 3.211094], [8.190299, 2.766436, 3.823278], [5.85317, 1.317854, 4.679494], [8.190299, 5.240605, 5.17781], [5.85317, 3.836431, 6.331905], [8.190299, 2.250449, 6.450561], [1.178911, 0.53638, 20.669997], [8.190299, 4.431452, 20.55134], [1.178911, 3.027278, 19.397246], [8.190299, 1.468975, 18.89893], [1.178911, 0.020393, 18.042714], [8.190299, 3.989247, 17.430529], [1.178911, 2.511503, 16.684655], [8.190299, 1.021334, 15.986719], [1.178911, 5.000005, 15.284554], [8.190299, 3.516812, 14.57479], [1.178911, 2.010545, 13.883083], [8.190299, 0.527351, 13.17332], [1.178911, 4.506023, 12.471155], [8.190299, 3.015853, 11.773218], [1.178911, 1.538109, 11.027344], [8.190299, 5.506963, 10.41516], [1.178911, 4.058381, 9.558944], [8.190299, 2.500078, 9.060628], [1.178911, 1.095904, 7.906533], [8.190299, 4.990976, 7.787877]]}}, {"cell": "Σ11(332) tilt boundary with one Tl", "site": "in place of one Ta, with the grains slid, 12 neighbours at 2.75–3.19 Å and the next at 4.42", "energy_from_the_grain_eV": -0.148, "k_mesh": [4, 6, 1], "energy_eV": -797051.0318248259, "stress_GPa": [[-1.4302, -0.0, -0.0], [-0.0, -0.4434, -0.2519], [-0.0, -0.2519, -0.0524]], "total_site_moment_bohr_magnetons": 0.0, "start_made_by": "relaxation in the learned potential PET-OMat", "start_angstrom": {"symbols": ["Ta", "Ta", "Ta", "Ta", "Ta", "Ta", "Ta", "Ta", "Ta", "Ta", "Ta", "Ta", "Ta", "Ta", "Ta", "Ta", "Ta", "Ta", "Ta", "Ta", "Ta", "Ta", "Ta", "Ta", "Ta", "Ta", "Ta", "Ta", "Ta", "Ta", "Ta", "Ta", "Ta", "Ta", "Ta", "Ta", "Ta", "Ta", "Ta", "Ta", "Ta", "Ta", "Ta", "Ta", "Ta", "Ta", "Ta", "Ta", "Ta", "Ta", "Ta", "Ta", "Ta", "Ta", "Ta", "Ta", "Ta", "Tl", "Ta", "Ta", "Ta", "Ta", "Ta", "Ta", "Ta", "Ta", "Ta", "Ta", "Ta", "Ta", "Ta", "Ta", "Ta", "Ta", "Ta", "Ta", "Ta", "Ta", "Ta", "Ta"], "cell": [[9.348517, 0.0, 0.0], [0.0, 5.481054, 0.0], [0.0, 0.0, 28.438871]], "positions": [[5.855339, 2.961825, 21.866308], [8.193999, 1.398558, 22.318465], [5.854008, -0.056554, 23.172144], [8.193999, 3.928087, 23.819809], [5.854561, 2.431737, 24.55453], [8.193999, 0.950686, 25.260888], [5.849889, 4.922936, 25.950547], [8.193999, 3.445101, 26.663191], [5.84498, 1.94429, 27.364983], [8.193999, 0.453209, 28.018079], [1.177383, 4.439572, 0.355465], [3.51974, 2.933042, 1.019622], [1.17543, 1.457833, 1.801673], [3.51974, -0.064419, 2.394733], [1.195738, 3.959835, 3.266273], [3.51974, 2.445178, 3.716554], [1.215849, 1.108889, 4.941547], [3.51974, 5.016198, 5.043328], [1.196904, 3.894429, 6.669397], [3.51974, 2.350284, 6.319787], [5.856362, 0.484535, 20.540664], [3.51974, 4.377218, 20.834159], [5.856576, 3.312101, 19.260275], [3.51974, 1.742986, 19.148203], [5.856577, 0.369862, 17.936446], [3.51974, 4.277468, 17.503443], [5.855657, 2.846761, 16.612819], [3.51974, 1.317433, 16.034943], [5.854742, 5.329642, 15.254442], [3.51974, 3.827902, 14.587521], [5.856067, 2.333567, 13.881157], [3.51974, 0.850717, 13.17271], [5.851563, 4.820784, 12.4848], [3.51974, 3.348519, 11.749655], [5.848008, 1.849787, 11.082006], [3.51974, 5.846722, 10.354187], [5.867477, 4.354949, 9.627838], [3.51974, 2.861628, 8.967496], [5.866556, 1.398187, 8.124423], [3.51974, 5.327871, 7.649316], [1.184142, 2.961825, 21.866308], [3.51974, 1.400061, 22.321341], [1.185472, -0.056554, 23.172144], [3.51974, 3.929876, 23.827019], [1.18492, 2.431737, 24.55453], [3.51974, 0.952858, 25.271576], [1.189591, 4.922936, 25.950547], [3.51974, 3.447465, 26.686089], [1.1945, 1.94429, 27.364983], [3.51974, 0.447947, 28.082833], [5.862098, 4.439572, 0.355465], [8.193999, 2.912439, 0.999369], [5.864051, 1.457833, 1.801673], [8.193999, -0.100101, 2.258234], [5.843742, 3.959835, 3.266273], [8.193999, 2.328655, 3.661411], [5.823631, 1.108889, 4.941547], [8.193999, 4.921864, 5.018804], [5.842577, 3.894429, 6.669397], [8.193999, 2.278401, 6.3358], [1.183118, 0.484535, 20.540664], [8.193999, 4.375989, 20.832141], [1.182905, 3.312101, 19.260275], [8.193999, 1.74231, 19.148313], [1.182903, 0.369862, 17.936446], [8.193999, 4.276454, 17.504152], [1.183823, 2.846761, 16.612819], [8.193999, 1.316932, 16.036328], [1.184738, 5.329642, 15.254442], [8.193999, 3.827615, 14.593034], [1.183413, 2.333567, 13.881157], [8.193999, 0.849549, 13.179377], [1.187918, 4.820784, 12.4848], [8.193999, 3.349143, 11.764445], [1.191472, 1.849787, 11.082006], [8.193999, 5.855839, 10.405163], [1.172004, 4.354949, 9.627838], [8.193999, 2.849637, 8.963863], [1.172925, 1.398187, 8.124423], [8.193999, 5.311092, 7.745984]]}, "relaxed_by_dft_angstrom": {"symbols": ["Ta", "Ta", "Ta", "Ta", "Ta", "Ta", "Ta", "Ta", "Ta", "Ta", "Ta", "Ta", "Ta", "Ta", "Ta", "Ta", "Ta", "Ta", "Ta", "Ta", "Ta", "Ta", "Ta", "Ta", "Ta", "Ta", "Ta", "Ta", "Ta", "Ta", "Ta", "Ta", "Ta", "Ta", "Ta", "Ta", "Ta", "Ta", "Ta", "Ta", "Ta", "Ta", "Ta", "Ta", "Ta", "Ta", "Ta", "Ta", "Ta", "Ta", "Ta", "Ta", "Ta", "Ta", "Ta", "Ta", "Ta", "Tl", "Ta", "Ta", "Ta", "Ta", "Ta", "Ta", "Ta", "Ta", "Ta", "Ta", "Ta", "Ta", "Ta", "Ta", "Ta", "Ta", "Ta", "Ta", "Ta", "Ta", "Ta", "Ta"], "cell": [[9.348517, 0.0, 0.0], [0.0, 5.481054, 0.0], [0.0, 0.0, 28.438871]], "positions": [[5.852813, 2.978378, 21.843066], [8.193999, 1.424072, 22.359145], [5.853771, -0.030619, 23.195435], [8.193999, 3.93843, 23.813787], [5.853803, 2.45461, 24.554636], [8.193999, 0.966437, 25.247695], [5.85123, 4.939416, 25.959933], [8.193999, 3.44679, 26.64844], [5.848068, 1.946082, 27.355536], [8.193999, 0.460266, 28.012069], [1.184218, 4.439866, 0.349449], [3.51974, 2.935838, 1.028281], [1.176807, 1.461622, 1.789575], [3.51974, -0.061634, 2.389187], [1.193698, 3.958665, 3.283217], [3.51974, 2.459255, 3.717285], [1.193232, 1.107324, 4.959107], [3.51974, 5.06341, 5.025248], [1.189355, 3.89537, 6.65185], [3.51974, 2.377459, 6.326831], [5.85703, 0.502059, 20.564039], [3.51974, 4.399984, 20.752564], [5.858266, 3.295068, 19.241147], [3.51974, 1.713795, 19.1648], [5.856033, 0.331247, 17.960594], [3.51974, 4.252553, 17.503563], [5.856119, 2.815007, 16.622453], [3.51974, 1.304505, 16.028686], [5.854771, 5.314761, 15.268913], [3.51974, 3.829345, 14.580709], [5.855785, 2.331602, 13.879118], [3.51974, 0.853053, 13.167167], [5.855606, 4.830118, 12.472337], [3.51974, 3.348416, 11.757789], [5.852079, 1.846967, 11.070844], [3.51974, 5.839821, 10.363102], [5.858813, 4.352241, 9.628619], [3.51974, 2.838212, 8.986949], [5.865189, 1.384742, 8.180769], [3.51974, 5.324436, 7.649076], [1.186667, 2.978378, 21.843066], [3.51974, 1.427557, 22.364571], [1.18571, -0.030619, 23.195435], [3.51974, 3.944481, 23.827901], [1.185678, 2.45461, 24.554636], [3.51974, 0.967396, 25.264546], [1.18825, 4.939416, 25.959933], [3.51974, 3.455882, 26.67731], [1.191412, 1.946082, 27.355536], [3.51974, 0.458454, 28.081992], [5.855262, 4.439866, 0.349449], [8.193999, 2.921531, 0.998524], [5.862674, 1.461622, 1.789575], [8.193999, -0.103428, 2.264836], [5.845782, 3.958665, 3.283217], [8.193999, 2.309567, 3.649586], [5.846248, 1.107324, 4.959107], [8.193999, 4.892785, 4.984379], [5.850126, 3.89537, 6.65185], [8.193999, 2.264059, 6.342021], [1.182451, 0.502059, 20.564039], [8.193999, 4.397768, 20.753961], [1.181215, 3.295068, 19.241147], [8.193999, 1.709015, 19.156497], [1.183447, 0.331247, 17.960594], [8.193999, 4.251882, 17.503908], [1.183361, 2.815007, 16.622453], [8.193999, 1.29869, 16.026597], [1.18471, 5.314761, 15.268913], [8.193999, 3.825583, 14.590453], [1.183696, 2.331602, 13.879118], [8.193999, 0.856331, 13.175697], [1.183875, 4.830118, 12.472337], [8.193999, 3.345195, 11.768617], [1.187402, 1.846967, 11.070844], [8.193999, 5.846784, 10.40479], [1.180668, 4.352241, 9.628619], [8.193999, 2.84052, 8.979133], [1.174292, 1.384742, 8.180769], [8.193999, 5.304805, 7.707876]]}}, {"cell": "Σ11(332) tilt boundary with one Tl", "site": "in place of one Ta, with the grains slid, 14 neighbours at 2.93–3.50 Å and the next at 4.14", "energy_from_the_grain_eV": 0.117, "k_mesh": [4, 6, 1], "energy_eV": -797050.7657888647, "stress_GPa": [[-1.776, -0.0, -0.0], [-0.0, -0.5672, 0.3537], [-0.0, 0.3537, -0.0655]], "total_site_moment_bohr_magnetons": 0.0, "start_made_by": "relaxation in the learned potential PET-OMat", "start_angstrom": {"symbols": ["Ta", "Ta", "Ta", "Ta", "Ta", "Ta", "Ta", "Ta", "Ta", "Ta", "Ta", "Ta", "Tl", "Ta", "Ta", "Ta", "Ta", "Ta", "Ta", "Ta", "Ta", "Ta", "Ta", "Ta", "Ta", "Ta", "Ta", "Ta", "Ta", "Ta", "Ta", "Ta", "Ta", "Ta", "Ta", "Ta", "Ta", "Ta", "Ta", "Ta", "Ta", "Ta", "Ta", "Ta", "Ta", "Ta", "Ta", "Ta", "Ta", "Ta", "Ta", "Ta", "Ta", "Ta", "Ta", "Ta", "Ta", "Ta", "Ta", "Ta", "Ta", "Ta", "Ta", "Ta", "Ta", "Ta", "Ta", "Ta", "Ta", "Ta", "Ta", "Ta", "Ta", "Ta", "Ta", "Ta", "Ta", "Ta", "Ta", "Ta"], "cell": [[9.348517, 0.0, 0.0], [0.0, 5.481054, 0.0], [0.0, 0.0, 28.438871]], "positions": [[5.856865, 2.529683, 21.744957], [8.194172, 1.033145, 22.366192], [5.856865, -0.467036, 23.093085], [8.187476, 3.550143, 23.833438], [5.856865, 2.033683, 24.515051], [8.193768, 0.568699, 25.253756], [5.856865, 4.542145, 25.910735], [8.201341, 3.057422, 26.648305], [5.856865, 1.583899, 27.393141], [8.165934, 0.042618, 27.987619], [1.182607, 4.073104, 0.360609], [3.607092, 2.538354, 0.897832], [1.182607, 1.263963, 1.942426], [3.485901, -0.503054, 2.226572], [1.182607, 3.898059, 3.79376], [3.505783, 2.222053, 3.597963], [1.182607, 1.236903, 5.263372], [3.584728, 5.175778, 4.885238], [1.182607, 4.26097, 6.813072], [3.503445, 2.725293, 6.187347], [5.856865, 0.0432, 20.370695], [3.518916, 4.000616, 20.9798], [5.856865, 3.046594, 19.076439], [3.519915, 1.488889, 19.468351], [5.856865, 0.547724, 17.752232], [3.519613, 4.454904, 17.854932], [5.856865, 3.27889, 16.436438], [3.519623, 1.698123, 16.229941], [5.856865, 5.771572, 15.119847], [3.519622, 4.193972, 14.646494], [5.856865, 2.754121, 13.792463], [3.520341, 1.22735, 13.198327], [5.856865, 5.228375, 12.441326], [3.520055, 3.735888, 11.745593], [5.856865, 2.23268, 11.05622], [3.52001, 6.241048, 10.330561], [5.856865, 4.724535, 9.641447], [3.525738, 3.254934, 8.909231], [5.856865, 1.752369, 8.173695], [3.523136, 5.73255, 7.559321], [1.182607, 2.52953, 21.748937], [3.519559, 1.033145, 22.366192], [1.182607, -0.471465, 23.097757], [3.526255, 3.550143, 23.833438], [1.182607, 2.03199, 24.513953], [3.519963, 0.568699, 25.253756], [1.182607, 4.536337, 25.940451], [3.512389, 3.057422, 26.648305], [1.182607, 1.557304, 27.332293], [3.547797, 0.042618, 27.987619], [5.856865, 4.11936, 0.369813], [8.106638, 2.538354, 0.897832], [5.856865, 1.051739, 2.007729], [8.227829, -0.503054, 2.226572], [5.856865, 3.73593, 3.463552], [8.207948, 2.222053, 3.597963], [5.856865, 1.311983, 5.257793], [8.129002, 5.175778, 4.885238], [5.856865, 4.262058, 6.784289], [8.210285, 2.725293, 6.187347], [1.182607, 0.043718, 20.374333], [8.194815, 4.000616, 20.9798], [1.182607, 3.04721, 19.078833], [8.193816, 1.488889, 19.468351], [1.182607, 0.548054, 17.755188], [8.194118, 4.454904, 17.854932], [1.182607, 3.278435, 16.437892], [8.194108, 1.698123, 16.229941], [1.182607, 5.770931, 15.122119], [8.194109, 4.193972, 14.646494], [1.182607, 2.752817, 13.793253], [8.19339, 1.22735, 13.198327], [1.182607, 5.227899, 12.442781], [8.193676, 3.735888, 11.745593], [1.182607, 2.230902, 11.05831], [8.19372, 6.241048, 10.330561], [1.182607, 4.717395, 9.647471], [8.187992, 3.254934, 8.909231], [1.182607, 1.743324, 8.175231], [8.190595, 5.73255, 7.559321]]}, "relaxed_by_dft_angstrom": {"symbols": ["Ta", "Ta", "Ta", "Ta", "Ta", "Ta", "Ta", "Ta", "Ta", "Ta", "Ta", "Ta", "Tl", "Ta", "Ta", "Ta", "Ta", "Ta", "Ta", "Ta", "Ta", "Ta", "Ta", "Ta", "Ta", "Ta", "Ta", "Ta", "Ta", "Ta", "Ta", "Ta", "Ta", "Ta", "Ta", "Ta", "Ta", "Ta", "Ta", "Ta", "Ta", "Ta", "Ta", "Ta", "Ta", "Ta", "Ta", "Ta", "Ta", "Ta", "Ta", "Ta", "Ta", "Ta", "Ta", "Ta", "Ta", "Ta", "Ta", "Ta", "Ta", "Ta", "Ta", "Ta", "Ta", "Ta", "Ta", "Ta", "Ta", "Ta", "Ta", "Ta", "Ta", "Ta", "Ta", "Ta", "Ta", "Ta", "Ta", "Ta"], "cell": [[9.348517, 0.0, 0.0], [0.0, 5.481054, 0.0], [0.0, 0.0, 28.438871]], "positions": [[5.856865, 2.541848, 21.720311], [8.19396, 1.054028, 22.41642], [5.856865, -0.443043, 23.119756], [8.186382, 3.557181, 23.822729], [5.856865, 2.052545, 24.514445], [8.189481, 0.578805, 25.238387], [5.856865, 4.545811, 25.911394], [8.197783, 3.075697, 26.63778], [5.856865, 1.585819, 27.384205], [8.170858, 0.078319, 28.009576], [1.182607, 4.057607, 0.346724], [3.61812, 2.588553, 0.918191], [1.182607, 1.250727, 1.872714], [3.509987, -0.485181, 2.243228], [1.182607, 3.904915, 3.787086], [3.490843, 2.220021, 3.591714], [1.182607, 1.207891, 5.262745], [3.580629, 5.150539, 4.851734], [1.182607, 4.231725, 6.795366], [3.512917, 2.696949, 6.192967], [5.856865, 0.046943, 20.366967], [3.520393, 4.015606, 20.969204], [5.856865, 3.04329, 19.018043], [3.520156, 1.488818, 19.503522], [5.856865, 0.539813, 17.742998], [3.519582, 4.441173, 17.858003], [5.856865, 3.270718, 16.413696], [3.519505, 1.682974, 16.280988], [5.856865, 5.753197, 15.142418], [3.518762, 4.193063, 14.640769], [5.856865, 2.738761, 13.791069], [3.518278, 1.225588, 13.177734], [5.856865, 5.224655, 12.43629], [3.518344, 3.729987, 11.739526], [5.856865, 2.226477, 11.03754], [3.517006, 6.21918, 10.333316], [5.856865, 4.717259, 9.646278], [3.524231, 3.225445, 8.935127], [5.856865, 1.720229, 8.223772], [3.526007, 5.703239, 7.546545], [1.182607, 2.542091, 21.725136], [3.519771, 1.054028, 22.41642], [1.182607, -0.445225, 23.123034], [3.527348, 3.557181, 23.822729], [1.182607, 2.057546, 24.498446], [3.524249, 0.578805, 25.238387], [1.182607, 4.560121, 25.93623], [3.515947, 3.075697, 26.63778], [1.182607, 1.596873, 27.278841], [3.542872, 0.078319, 28.009576], [5.856865, 4.151019, 0.358827], [8.095611, 2.588553, 0.918191], [5.856865, 1.1123, 2.006578], [8.203744, -0.485181, 2.243228], [5.856865, 3.759265, 3.508472], [8.222888, 2.220021, 3.591714], [5.856865, 1.306905, 5.290924], [8.133101, 5.150539, 4.851734], [5.856865, 4.238535, 6.798855], [8.200813, 2.696949, 6.192967], [1.182607, 0.044699, 20.371688], [8.193337, 4.015606, 20.969204], [1.182607, 3.051732, 19.021459], [8.193575, 1.488818, 19.503522], [1.182607, 0.544966, 17.752256], [8.194149, 4.441173, 17.858003], [1.182607, 3.267014, 16.416054], [8.194225, 1.682974, 16.280988], [1.182607, 5.750238, 15.14863], [8.194968, 4.193063, 14.640769], [1.182607, 2.737228, 13.793077], [8.195452, 1.225588, 13.177734], [1.182607, 5.22148, 12.43744], [8.195386, 3.729987, 11.739526], [1.182607, 2.225892, 11.036445], [8.196725, 6.21918, 10.333316], [1.182607, 4.707691, 9.638661], [8.1895, 3.225445, 8.935127], [1.182607, 1.710806, 8.216826], [8.187723, 5.703239, 7.546545]]}}, {"cell": "clean Σ5(310) tilt boundary", "k_mesh": [3, 3, 2], "energy_eV": -1073966.1591123475, "stress_GPa": [[4.445, -0.6152, -0.0], [-0.6152, 2.4712, -0.0], [-0.0, -0.0, -0.3537]], "total_site_moment_bohr_magnetons": 0.0, "start_made_by": "relaxation in the learned potential PET-OMat", "start_angstrom": {"symbols": ["Ta", "Ta", "Ta", "Ta", "Ta", "Ta", "Ta", "Ta", "Ta", "Ta", "Ta", "Ta", "Ta", "Ta", "Ta", "Ta", "Ta", "Ta", "Ta", "Ta", "Ta", "Ta", "Ta", "Ta", "Ta", "Ta", "Ta", "Ta", "Ta", "Ta", "Ta", "Ta", "Ta", "Ta", "Ta", "Ta", "Ta", "Ta", "Ta", "Ta", "Ta", "Ta", "Ta", "Ta", "Ta", "Ta", "Ta", "Ta", "Ta", "Ta", "Ta", "Ta", "Ta", "Ta", "Ta", "Ta", "Ta", "Ta", "Ta", "Ta", "Ta", "Ta", "Ta", "Ta", "Ta", "Ta", "Ta", "Ta", "Ta", "Ta", "Ta", "Ta", "Ta", "Ta", "Ta", "Ta", "Ta", "Ta", "Ta", "Ta", "Ta", "Ta", "Ta", "Ta", "Ta", "Ta", "Ta", "Ta", "Ta", "Ta", "Ta", "Ta", "Ta", "Ta", "Ta", "Ta", "Ta", "Ta", "Ta", "Ta", "Ta", "Ta", "Ta", "Ta", "Ta", "Ta", "Ta", "Ta"], "cell": [[9.9156, 0.0, 0.0], [0.0, 10.45196, 0.0], [0.0, 0.0, 19.384134]], "positions": [[1.905677, 3.169323, 15.113275], [3.270764, 1.072866, 16.340495], [3.306898, 4.195458, 17.277204], [1.675744, 2.128927, 18.342843], [9.922451, 0.007897, 19.390489], [3.295758, 3.112848, 1.054], [1.664604, 1.046316, 2.11964], [1.700738, 4.168909, 3.056348], [3.065825, 2.072451, 4.283569], [1.079377, 0.556333, 13.975636], [4.097064, 3.685856, 12.748415], [2.480598, 1.582468, 11.811707], [2.502044, 4.741917, 10.746067], [0.833151, 2.620887, 9.698422], [2.469458, 0.499858, 8.650776], [2.490904, 3.659306, 7.585136], [0.874438, 1.555919, 6.648428], [3.892125, 4.685441, 5.421208], [3.558277, 8.395303, 15.113275], [4.923364, 6.298846, 16.340495], [4.959498, 9.421438, 17.277204], [3.328344, 7.354907, 18.342843], [1.659451, 5.233877, 19.390489], [4.948358, 8.338828, 1.054], [3.317204, 6.272296, 2.11964], [3.353338, 9.394889, 3.056348], [4.718425, 7.298431, 4.283569], [2.731977, 5.782313, 13.975636], [5.749664, 8.911836, 12.748415], [4.133198, 6.808448, 11.811707], [4.154644, 9.967897, 10.746067], [2.485751, 7.846867, 9.698422], [4.122058, 5.725838, 8.650776], [4.143504, 8.885286, 7.585136], [2.527038, 6.781899, 6.648428], [5.544725, 9.911421, 5.421208], [5.210877, 3.169323, 15.113275], [6.575964, 1.072866, 16.340495], [6.612098, 4.195458, 17.277204], [4.980944, 2.128927, 18.342843], [3.312051, 0.007897, 19.390489], [6.600958, 3.112848, 1.054], [4.969804, 1.046316, 2.11964], [5.005938, 4.168909, 3.056348], [6.371025, 2.072451, 4.283569], [4.384577, 0.556333, 13.975636], [7.402264, 3.685856, 12.748415], [5.785798, 1.582468, 11.811707], [5.807244, 4.741917, 10.746067], [4.138351, 2.620887, 9.698422], [5.774658, 0.499858, 8.650776], [5.796104, 3.659306, 7.585136], [4.179638, 1.555919, 6.648428], [7.197325, 4.685441, 5.421208], [6.863477, 8.395303, 15.113275], [8.228564, 6.298846, 16.340495], [8.264698, 9.421438, 17.277204], [6.633544, 7.354907, 18.342843], [4.964651, 5.233877, 19.390489], [8.253558, 8.338828, 1.054], [6.622404, 6.272296, 2.11964], [6.658538, 9.394889, 3.056348], [8.023625, 7.298431, 4.283569], [6.037177, 5.782313, 13.975636], [9.054864, 8.911836, 12.748415], [7.438398, 6.808448, 11.811707], [7.459844, 9.967897, 10.746067], [5.790951, 7.846867, 9.698422], [7.427258, 5.725838, 8.650776], [7.448704, 8.885286, 7.585136], [5.832238, 6.781899, 6.648428], [8.849925, 9.911421, 5.421208], [8.516077, 3.169323, 15.113275], [9.881164, 1.072866, 16.340495], [9.917298, 4.195458, 17.277204], [8.286144, 2.128927, 18.342843], [6.617251, 0.007897, 19.390489], [9.906158, 3.112848, 1.054], [8.275004, 1.046316, 2.11964], [8.311138, 4.168909, 3.056348], [9.676225, 2.072451, 4.283569], [7.689777, 0.556333, 13.975636], [0.791864, 3.685856, 12.748415], [9.090998, 1.582468, 11.811707], [9.112444, 4.741917, 10.746067], [7.443551, 2.620887, 9.698422], [9.079858, 0.499858, 8.650776], [9.101304, 3.659306, 7.585136], [7.484838, 1.555919, 6.648428], [0.586925, 4.685441, 5.421208], [0.253077, 8.395303, 15.113275], [1.618164, 6.298846, 16.340495], [1.654298, 9.421438, 17.277204], [0.023144, 7.354907, 18.342843], [8.269851, 5.233877, 19.390489], [1.643158, 8.338828, 1.054], [9.927604, 6.272296, 2.11964], [0.048138, 9.394889, 3.056348], [1.413225, 7.298431, 4.283569], [9.342377, 5.782313, 13.975636], [2.444464, 8.911836, 12.748415], [0.827998, 6.808448, 11.811707], [0.849444, 9.967897, 10.746067], [9.096151, 7.846867, 9.698422], [0.816858, 5.725838, 8.650776], [0.838304, 8.885286, 7.585136], [9.137438, 6.781899, 6.648428], [2.239525, 9.911421, 5.421208]]}, "relaxed_by_dft_angstrom": {"symbols": ["Ta", "Ta", "Ta", "Ta", "Ta", "Ta", "Ta", "Ta", "Ta", "Ta", "Ta", "Ta", "Ta", "Ta", "Ta", "Ta", "Ta", "Ta", "Ta", "Ta", "Ta", "Ta", "Ta", "Ta", "Ta", "Ta", "Ta", "Ta", "Ta", "Ta", "Ta", "Ta", "Ta", "Ta", "Ta", "Ta", "Ta", "Ta", "Ta", "Ta", "Ta", "Ta", "Ta", "Ta", "Ta", "Ta", "Ta", "Ta", "Ta", "Ta", "Ta", "Ta", "Ta", "Ta", "Ta", "Ta", "Ta", "Ta", "Ta", "Ta", "Ta", "Ta", "Ta", "Ta", "Ta", "Ta", "Ta", "Ta", "Ta", "Ta", "Ta", "Ta", "Ta", "Ta", "Ta", "Ta", "Ta", "Ta", "Ta", "Ta", "Ta", "Ta", "Ta", "Ta", "Ta", "Ta", "Ta", "Ta", "Ta", "Ta", "Ta", "Ta", "Ta", "Ta", "Ta", "Ta", "Ta", "Ta", "Ta", "Ta", "Ta", "Ta", "Ta", "Ta", "Ta", "Ta", "Ta", "Ta"], "cell": [[9.9156, 0.0, 0.0], [0.0, 10.45196, 0.0], [0.0, 0.0, 19.384134]], "positions": [[1.894236, 3.07881, 15.076923], [3.283706, 1.064273, 16.367725], [3.313852, 4.16955, 17.258926], [1.668382, 2.124021, 18.364263], [9.922451, 0.007897, 19.390489], [3.30312, 3.117753, 1.03258], [1.65765, 1.072225, 2.137918], [1.687796, 4.177501, 3.029118], [3.077266, 2.162964, 4.31992], [1.067936, 0.46582, 14.011987], [4.110006, 3.677263, 12.721185], [2.487552, 1.55656, 11.829985], [2.494682, 4.737011, 10.724647], [0.833151, 2.620887, 9.698422], [2.47682, 0.504763, 8.672196], [2.48395, 3.685215, 7.566859], [0.861496, 1.564511, 6.675658], [3.903566, 4.775954, 5.384856], [3.546836, 8.30479, 15.076923], [4.936306, 6.290253, 16.367725], [4.966452, 9.39553, 17.258926], [3.320982, 7.350001, 18.364263], [1.659451, 5.233877, 19.390489], [4.95572, 8.343733, 1.03258], [3.31025, 6.298205, 2.137918], [3.340396, 9.403481, 3.029118], [4.729866, 7.388944, 4.31992], [2.720536, 5.6918, 14.011987], [5.762606, 8.903243, 12.721185], [4.140152, 6.78254, 11.829985], [4.147282, 9.962991, 10.724647], [2.485751, 7.846867, 9.698422], [4.12942, 5.730743, 8.672196], [4.13655, 8.911195, 7.566859], [2.514096, 6.790491, 6.675658], [5.556166, 10.001934, 5.384856], [5.199436, 3.07881, 15.076923], [6.588906, 1.064273, 16.367725], [6.619052, 4.16955, 17.258926], [4.973582, 2.124021, 18.364263], [3.312051, 0.007897, 19.390489], [6.60832, 3.117753, 1.03258], [4.96285, 1.072225, 2.137918], [4.992996, 4.177501, 3.029118], [6.382466, 2.162964, 4.31992], [4.373136, 0.46582, 14.011987], [7.415206, 3.677263, 12.721185], [5.792752, 1.55656, 11.829985], [5.799882, 4.737011, 10.724647], [4.138351, 2.620887, 9.698422], [5.78202, 0.504763, 8.672196], [5.78915, 3.685215, 7.566859], [4.166696, 1.564511, 6.675658], [7.208766, 4.775954, 5.384856], [6.852036, 8.30479, 15.076923], [8.241506, 6.290253, 16.367725], [8.271652, 9.39553, 17.258926], [6.626182, 7.350001, 18.364263], [4.964651, 5.233877, 19.390489], [8.26092, 8.343733, 1.03258], [6.61545, 6.298205, 2.137918], [6.645596, 9.403481, 3.029118], [8.035066, 7.388944, 4.31992], [6.025736, 5.6918, 14.011987], [9.067806, 8.903243, 12.721185], [7.445352, 6.78254, 11.829985], [7.452482, 9.962991, 10.724647], [5.790951, 7.846867, 9.698422], [7.43462, 5.730743, 8.672196], [7.44175, 8.911195, 7.566859], [5.819296, 6.790491, 6.675658], [8.861366, 10.001934, 5.384856], [8.504636, 3.07881, 15.076923], [9.894106, 1.064273, 16.367725], [9.924252, 4.16955, 17.258926], [8.278782, 2.124021, 18.364263], [6.617251, 0.007897, 19.390489], [9.91352, 3.117753, 1.03258], [8.26805, 1.072225, 2.137918], [8.298196, 4.177501, 3.029118], [9.687666, 2.162964, 4.31992], [7.678336, 0.46582, 14.011987], [0.804806, 3.677263, 12.721185], [9.097952, 1.55656, 11.829985], [9.105082, 4.737011, 10.724647], [7.443551, 2.620887, 9.698422], [9.08722, 0.504763, 8.672196], [9.09435, 3.685215, 7.566859], [7.471896, 1.564511, 6.675658], [0.598366, 4.775954, 5.384856], [0.241636, 8.30479, 15.076923], [1.631106, 6.290253, 16.367725], [1.661252, 9.39553, 17.258926], [0.015782, 7.350001, 18.364263], [8.269851, 5.233877, 19.390489], [1.65052, 8.343733, 1.03258], [9.92065, 6.298205, 2.137918], [0.035196, 9.403481, 3.029118], [1.424666, 7.388944, 4.31992], [9.330936, 5.6918, 14.011987], [2.457406, 8.903243, 12.721185], [0.834952, 6.78254, 11.829985], [0.842082, 9.962991, 10.724647], [9.096151, 7.846867, 9.698422], [0.82422, 5.730743, 8.672196], [0.83135, 8.911195, 7.566859], [9.124496, 6.790491, 6.675658], [2.250966, 10.001934, 5.384856]]}}, {"cell": "Σ5(310) tilt boundary with one Tl", "site": "in place of one Ta, 0.1 Å from site 2, 13 neighbours at 2.80–3.69 Å and the next at 4.47", "energy_from_the_grain_eV": -0.217, "k_mesh": [3, 3, 2], "energy_eV": -1075479.8840006576, "stress_GPa": [[3.6692, -0.4125, 0.1326], [-0.4125, 1.7688, 0.0517], [0.1326, 0.0517, -0.8491]], "total_site_moment_bohr_magnetons": 0.0, "start_made_by": "relaxation in the learned potential PET-OMat", "start_angstrom": {"symbols": ["Ta", "Ta", "Ta", "Ta", "Ta", "Ta", "Ta", "Ta", "Ta", "Ta", "Ta", "Ta", "Ta", "Ta", "Ta", "Ta", "Tl", "Ta", "Ta", "Ta", "Ta", "Ta", "Ta", "Ta", "Ta", "Ta", "Ta", "Ta", "Ta", "Ta", "Ta", "Ta", "Ta", "Ta", "Ta", "Ta", "Ta", "Ta", "Ta", "Ta", "Ta", "Ta", "Ta", "Ta", "Ta", "Ta", "Ta", "Ta", "Ta", "Ta", "Ta", "Ta", "Ta", "Ta", "Ta", "Ta", "Ta", "Ta", "Ta", "Ta", "Ta", "Ta", "Ta", "Ta", "Ta", "Ta", "Ta", "Ta", "Ta", "Ta", "Ta", "Ta", "Ta", "Ta", "Ta", "Ta", "Ta", "Ta", "Ta", "Ta", "Ta", "Ta", "Ta", "Ta", "Ta", "Ta", "Ta", "Ta", "Ta", "Ta", "Ta", "Ta", "Ta", "Ta", "Ta", "Ta", "Ta", "Ta", "Ta", "Ta", "Ta", "Ta", "Ta", "Ta", "Ta", "Ta", "Ta", "Ta"], "cell": [[9.9156, 0.0, 0.0], [0.0, 10.45196, 0.0], [0.0, 0.0, 19.384134]], "positions": [[1.90592, 3.073885, 15.085096], [3.284325, 1.061389, 16.377134], [3.311391, 4.17043, 17.26619], [1.665146, 2.124294, 18.360698], [9.919606, 0.005253, 19.382867], [3.304272, 3.116215, 1.046814], [1.634741, 1.089664, 2.139433], [1.693188, 4.149793, 3.056344], [3.270524, 2.118812, 4.232604], [1.076209, 0.465926, 14.025715], [4.106627, 3.676751, 12.729505], [2.479339, 1.556258, 11.832153], [2.487136, 4.727475, 10.72695], [0.83084, 2.620728, 9.736636], [2.534661, 0.454154, 8.776431], [2.49348, 3.74167, 7.583862], [0.858044, 1.536463, 6.66017], [3.849546, 4.817102, 5.379098], [3.553555, 8.303933, 15.087273], [4.934624, 6.287602, 16.373931], [4.966293, 9.393169, 17.262618], [3.318125, 7.347002, 18.36748], [1.65648, 5.232657, 19.387961], [4.961082, 8.337204, 1.026938], [3.310664, 6.280621, 2.144453], [3.333548, 9.432869, 2.995161], [4.622072, 7.471471, 4.360016], [2.727385, 5.687865, 14.0262], [5.765696, 8.901351, 12.737824], [4.137604, 6.774261, 11.842777], [4.158199, 9.950007, 10.763836], [2.485383, 7.85283, 9.717312], [4.148303, 5.747451, 8.685021], [4.164778, 8.898377, 7.582623], [2.500382, 6.810981, 6.70911], [5.51568, 10.085456, 5.367116], [5.194124, 3.085911, 15.083408], [6.585154, 1.063946, 16.365356], [6.615398, 4.169756, 17.260243], [4.970875, 2.125873, 18.361915], [3.304413, 0.00698, 19.386867], [6.596906, 3.123966, 1.016135], [4.997188, 1.066291, 2.121541], [5.001493, 4.169555, 3.052269], [6.485665, 2.150506, 4.277533], [4.359839, 0.47445, 14.020942], [7.412211, 3.67821, 12.733588], [5.792908, 1.55932, 11.852597], [5.795566, 4.736722, 10.738494], [4.132207, 2.62569, 9.706363], [5.785654, 0.514995, 8.689746], [5.773899, 3.698876, 7.568255], [4.155141, 1.57737, 6.72073], [7.318923, 4.743171, 5.438346], [6.856276, 8.304554, 15.086042], [8.239679, 6.287357, 16.375929], [8.270079, 9.395677, 17.258717], [6.621879, 7.349193, 18.368803], [4.956324, 5.235065, 19.396759], [8.258619, 8.335356, 1.033887], [6.587412, 6.313086, 2.150487], [6.648809, 9.368139, 3.04625], [8.110806, 7.358929, 4.308885], [6.023878, 5.697553, 14.02044], [9.066124, 8.894316, 12.743354], [7.448101, 6.776973, 11.838108], [7.440188, 9.952569, 10.756321], [5.793223, 7.838721, 9.708395], [7.412219, 5.754946, 8.681534], [7.438558, 8.938068, 7.56068], [5.836714, 6.785984, 6.639289], [8.76058, 10.019624, 5.308581], [8.500071, 3.084994, 15.08542], [9.891559, 1.063857, 16.365234], [9.926291, 4.167233, 17.260766], [8.277132, 2.125242, 18.351349], [6.61493, 0.003388, 19.380576], [9.920151, 3.118703, 1.029867], [8.265219, 1.054587, 2.103336], [8.257566, 4.215654, 2.987033], [9.672017, 2.250261, 4.179354], [7.687224, 0.471499, 14.02257], [0.80003, 3.679638, 12.746196], [9.09984, 1.554749, 11.836584], [9.106934, 4.728724, 10.731997], [7.434883, 2.625076, 9.72022], [9.038806, 0.485988, 8.754686], [9.06508, 3.751609, 7.632459], [7.4698, 1.591726, 6.697499], [0.503088, 4.85194, 5.360429], [0.243102, 8.30433, 15.087655], [1.631697, 6.287463, 16.372237], [1.659997, 9.394516, 17.262266], [0.013158, 7.348471, 18.364397], [8.26539, 5.234997, 19.382075], [1.636834, 8.335803, 1.023717], [9.933467, 6.293751, 2.127535], [0.041296, 9.406753, 3.029364], [1.461098, 7.380361, 4.314652], [9.323168, 5.698362, 14.020625], [2.452648, 8.890154, 12.748252], [0.835709, 6.775559, 11.847551], [0.843016, 9.954928, 10.748843], [9.099633, 7.865545, 9.703966], [0.825544, 5.732568, 8.700156], [0.83201, 8.940198, 7.580568], [9.135007, 6.82885, 6.715521], [2.40368, 9.874596, 5.418558]]}, "relaxed_by_dft_angstrom": {"symbols": ["Ta", "Ta", "Ta", "Ta", "Ta", "Ta", "Ta", "Ta", "Ta", "Ta", "Ta", "Ta", "Ta", "Ta", "Ta", "Ta", "Tl", "Ta", "Ta", "Ta", "Ta", "Ta", "Ta", "Ta", "Ta", "Ta", "Ta", "Ta", "Ta", "Ta", "Ta", "Ta", "Ta", "Ta", "Ta", "Ta", "Ta", "Ta", "Ta", "Ta", "Ta", "Ta", "Ta", "Ta", "Ta", "Ta", "Ta", "Ta", "Ta", "Ta", "Ta", "Ta", "Ta", "Ta", "Ta", "Ta", "Ta", "Ta", "Ta", "Ta", "Ta", "Ta", "Ta", "Ta", "Ta", "Ta", "Ta", "Ta", "Ta", "Ta", "Ta", "Ta", "Ta", "Ta", "Ta", "Ta", "Ta", "Ta", "Ta", "Ta", "Ta", "Ta", "Ta", "Ta", "Ta", "Ta", "Ta", "Ta", "Ta", "Ta", "Ta", "Ta", "Ta", "Ta", "Ta", "Ta", "Ta", "Ta", "Ta", "Ta", "Ta", "Ta", "Ta", "Ta", "Ta", "Ta", "Ta", "Ta"], "cell": [[9.9156, 0.0, 0.0], [0.0, 10.45196, 0.0], [0.0, 0.0, 19.384134]], "positions": [[2.014427, 3.030238, 15.079573], [3.305358, 1.045982, 16.412977], [3.303209, 4.207711, 17.284557], [1.66913, 2.140365, 18.374902], [9.926503, 0.033166, 19.399164], [3.313937, 3.128865, 1.062924], [1.648792, 1.118865, 2.147811], [1.744901, 4.170639, 3.091406], [3.350516, 2.09554, 4.210678], [1.094581, 0.466634, 14.012352], [4.119621, 3.644145, 12.705213], [2.442413, 1.57499, 11.805247], [2.473419, 4.716376, 10.729733], [0.819778, 2.609353, 9.729544], [2.511669, 0.433118, 8.763304], [2.458502, 3.717103, 7.542303], [0.843103, 1.482309, 6.652878], [3.841863, 4.803944, 5.381278], [3.478207, 8.325226, 15.100237], [4.935465, 6.304766, 16.348816], [4.998751, 9.387559, 17.238733], [3.324669, 7.366064, 18.345713], [1.674315, 5.238359, 19.384904], [4.974985, 8.353107, 1.031731], [3.323961, 6.290884, 2.124507], [3.333065, 9.476442, 2.99106], [4.597945, 7.474048, 4.326224], [2.816143, 5.639372, 14.041285], [5.728672, 8.911535, 12.797198], [4.141412, 6.772185, 11.837112], [4.168673, 9.937793, 10.783433], [2.479963, 7.819851, 9.723931], [4.13987, 5.723729, 8.66206], [4.169853, 8.858656, 7.613226], [2.49647, 6.824288, 6.694985], [5.498408, 10.057634, 5.399395], [5.108171, 3.147466, 15.124871], [6.56631, 1.080805, 16.330631], [6.601585, 4.187595, 17.271453], [4.993495, 2.140678, 18.359277], [3.321512, 0.017702, 19.382884], [6.609274, 3.130732, 1.019616], [5.031592, 1.06609, 2.100692], [5.032168, 4.191305, 3.059354], [6.5257, 2.115393, 4.252645], [4.239063, 0.535555, 13.989828], [7.41103, 3.672134, 12.703674], [5.79731, 1.541027, 11.860411], [5.787687, 4.720057, 10.714543], [4.111939, 2.612019, 9.694476], [5.770488, 0.49727, 8.697595], [5.752554, 3.675883, 7.552062], [4.115564, 1.558336, 6.729017], [7.351699, 4.689329, 5.453338], [6.965304, 8.256213, 15.086822], [8.26668, 6.26595, 16.416705], [8.256519, 9.435555, 17.282799], [6.623906, 7.366246, 18.36994], [4.969612, 5.255784, 19.398225], [8.267372, 8.350736, 1.049412], [6.58635, 6.338468, 2.146019], [6.662033, 9.382013, 3.076725], [8.188434, 7.331702, 4.277458], [6.058268, 5.686098, 14.010656], [9.09202, 8.862349, 12.720488], [7.408642, 6.795989, 11.812583], [7.41906, 9.94388, 10.775426], [5.785115, 7.825257, 9.71695], [7.383115, 5.735082, 8.66597], [7.413104, 8.921983, 7.574782], [5.843172, 6.776879, 6.604384], [8.700929, 10.026119, 5.296693], [8.434327, 3.10539, 15.088768], [9.890648, 1.083307, 16.350094], [9.959544, 4.159178, 17.236958], [8.284604, 2.144645, 18.343305], [6.632821, 0.014715, 19.383119], [9.946406, 3.134121, 1.049593], [8.291643, 1.060983, 2.121531], [8.261298, 4.269629, 2.974511], [9.608747, 2.311825, 4.236486], [7.774945, 0.415183, 14.039536], [0.759644, 3.694639, 12.804414], [9.102612, 1.55178, 11.838981], [9.111993, 4.722228, 10.735019], [7.433463, 2.60341, 9.713613], [9.024345, 0.449244, 8.754488], [9.072816, 3.721067, 7.63559], [7.449353, 1.588231, 6.711618], [0.439688, 4.908615, 5.351649], [0.146001, 8.373511, 15.137782], [1.61276, 6.307401, 16.335958], [1.643282, 9.41595, 17.274549], [0.035689, 7.36673, 18.361371], [8.284191, 5.244119, 19.377703], [1.648559, 8.36112, 1.023061], [9.976916, 6.295587, 2.10125], [0.074622, 9.421542, 3.031512], [1.477804, 7.370401, 4.279479], [9.196328, 5.765222, 13.990782], [2.449696, 8.884373, 12.726387], [0.848168, 6.743666, 11.861269], [0.839729, 9.943892, 10.740354], [9.095526, 7.845404, 9.70734], [0.826241, 5.704077, 8.690232], [0.821352, 8.908853, 7.585788], [9.080725, 6.821285, 6.741192], [2.463143, 9.823297, 5.461571]]}}, {"cell": "Σ5(310) tilt boundary with one Tl", "site": "in place of one Ta, 0.2 Å from site 1, with like sites only 2.94 Å apart, 12 neighbours at 2.78–3.46 Å and the next at 3.77", "energy_from_the_grain_eV": -0.078, "k_mesh": [3, 3, 2], "energy_eV": -1075479.748283095, "stress_GPa": [[3.5032, -0.3722, 0.1593], [-0.3722, 1.7495, -0.0583], [0.1593, -0.0583, -0.7075]], "total_site_moment_bohr_magnetons": 0.0, "start_made_by": "relaxation in the learned potential PET-OMat", "start_angstrom": {"symbols": ["Ta", "Ta", "Ta", "Ta", "Ta", "Ta", "Ta", "Ta", "Ta", "Ta", "Ta", "Ta", "Ta", "Ta", "Ta", "Ta", "Ta", "Ta", "Ta", "Ta", "Ta", "Ta", "Ta", "Ta", "Ta", "Ta", "Ta", "Ta", "Ta", "Ta", "Ta", "Ta", "Ta", "Ta", "Ta", "Ta", "Ta", "Ta", "Ta", "Ta", "Ta", "Ta", "Ta", "Ta", "Ta", "Ta", "Ta", "Ta", "Ta", "Ta", "Ta", "Ta", "Ta", "Ta", "Ta", "Ta", "Ta", "Ta", "Ta", "Ta", "Ta", "Ta", "Ta", "Ta", "Ta", "Ta", "Ta", "Ta", "Ta", "Ta", "Ta", "Ta", "Ta", "Ta", "Ta", "Ta", "Ta", "Ta", "Ta", "Ta", "Ta", "Ta", "Ta", "Ta", "Ta", "Ta", "Ta", "Ta", "Ta", "Ta", "Ta", "Ta", "Ta", "Ta", "Ta", "Ta", "Ta", "Ta", "Ta", "Tl", "Ta", "Ta", "Ta", "Ta", "Ta", "Ta", "Ta", "Ta"], "cell": [[9.9156, 0.0, 0.0], [0.0, 10.45196, 0.0], [0.0, 0.0, 19.384134]], "positions": [[2.042634, 2.952465, 15.022868], [3.290711, 1.067698, 16.409641], [3.286206, 4.205351, 17.252041], [1.642899, 2.15292, 18.377959], [9.896617, 0.034733, 19.417523], [3.283131, 3.14022, 1.04089], [1.632921, 1.100368, 2.152115], [1.674657, 4.19383, 3.031384], [3.069595, 2.183181, 4.336655], [1.111064, 0.374226, 14.034191], [4.166482, 3.622925, 12.681321], [2.51588, 1.520537, 11.835971], [2.514136, 4.705997, 10.721706], [0.854425, 2.605342, 9.724586], [2.496986, 0.499213, 8.673827], [2.50483, 3.668722, 7.563699], [0.884211, 1.551151, 6.666603], [3.923106, 4.779588, 5.394726], [3.472778, 8.303941, 15.124664], [4.928182, 6.316084, 16.398435], [4.914606, 9.43159, 17.308632], [3.269351, 7.356413, 18.370585], [1.631812, 5.248517, 19.382043], [4.928535, 8.360046, 1.049343], [3.286244, 6.315927, 2.144356], [3.31851, 9.427505, 3.021395], [4.681349, 7.434281, 4.338717], [2.919486, 5.580567, 14.041193], [5.791406, 8.871562, 12.717991], [4.163066, 6.766639, 11.785311], [4.177028, 9.957855, 10.721736], [2.528861, 7.844265, 9.664237], [4.158223, 5.710877, 8.648405], [4.170013, 8.895319, 7.555633], [2.52788, 6.779636, 6.669392], [5.566509, 10.013753, 5.394395], [5.179614, 3.12649, 15.086945], [6.563889, 1.094122, 16.377372], [6.618691, 4.20761, 17.274509], [4.963437, 2.163863, 18.389834], [3.28321, 0.032552, 19.412772], [6.589676, 3.140795, 1.04458], [4.947139, 1.096322, 2.154701], [4.979668, 4.198136, 3.031937], [6.370807, 2.189048, 4.336759], [4.373627, 0.433955, 14.038973], [7.381414, 3.643906, 12.712998], [5.827841, 1.512338, 11.831557], [5.832175, 4.719599, 10.699346], [4.165415, 2.603393, 9.689986], [5.814179, 0.498911, 8.674746], [5.817344, 3.672717, 7.561716], [4.185695, 1.562343, 6.679172], [7.273653, 4.75143, 5.411226], [6.665596, 8.408504, 15.206231], [8.169033, 6.342826, 16.411527], [8.231938, 9.428087, 17.299778], [6.584294, 7.381511, 18.407179], [4.93707, 5.254284, 19.412666], [8.238907, 8.364929, 1.057196], [6.589994, 6.325237, 2.154662], [6.632447, 9.417348, 3.042643], [8.039701, 7.398635, 4.327818], [5.94899, 5.747851, 14.004186], [9.083635, 8.870218, 12.712929], [7.41205, 6.779001, 11.744295], [7.489401, 9.942871, 10.730454], [5.8114, 7.846791, 9.667743], [7.46385, 5.717742, 8.670707], [7.46643, 8.902372, 7.557437], [5.848518, 6.772671, 6.649445], [8.884078, 10.000445, 5.398171], [8.444018, 3.013512, 15.10937], [9.880921, 1.085052, 16.362121], [9.920732, 4.182207, 17.245868], [8.264096, 2.155232, 18.37081], [6.599107, 0.042544, 19.424277], [9.898416, 3.140547, 1.034628], [8.251037, 1.094941, 2.153532], [8.285179, 4.204353, 3.020652], [9.650943, 2.202765, 4.343655], [7.710775, 0.425389, 14.043109], [0.87466, 3.631041, 12.743237], [9.13814, 1.543625, 11.865691], [9.138077, 4.704608, 10.733554], [7.483249, 2.607946, 9.719074], [9.117163, 0.498564, 8.676206], [9.127166, 3.662129, 7.574149], [7.494953, 1.558805, 6.676158], [0.62003, 4.772127, 5.40191], [0.103755, 8.435533, 15.201081], [1.631212, 6.298764, 16.326447], [1.617435, 9.415077, 17.277539], [-0.022222, 7.353595, 18.344126], [8.248196, 5.259647, 19.392464], [1.619222, 8.355614, 1.035226], [9.903654, 6.317874, 2.137035], [0.02318, 9.418378, 3.031901], [1.414001, 7.401601, 4.32729], [9.281841, 5.739326, 13.932079], [2.488532, 8.864055, 12.700509], [0.943736, 6.783069, 11.72552], [0.86709, 9.933947, 10.729673], [9.128811, 7.838187, 9.688329], [0.846381, 5.716071, 8.685201], [0.852031, 8.905512, 7.557327], [9.145376, 6.782405, 6.673427], [2.298968, 9.985039, 5.404137]]}, "relaxed_by_dft_angstrom": {"symbols": ["Ta", "Ta", "Ta", "Ta", "Ta", "Ta", "Ta", "Ta", "Ta", "Ta", "Ta", "Ta", "Ta", "Ta", "Ta", "Ta", "Ta", "Ta", "Ta", "Ta", "Ta", "Ta", "Ta", "Ta", "Ta", "Ta", "Ta", "Ta", "Ta", "Ta", "Ta", "Ta", "Ta", "Ta", "Ta", "Ta", "Ta", "Ta", "Ta", "Ta", "Ta", "Ta", "Ta", "Ta", "Ta", "Ta", "Ta", "Ta", "Ta", "Ta", "Ta", "Ta", "Ta", "Ta", "Ta", "Ta", "Ta", "Ta", "Ta", "Ta", "Ta", "Ta", "Ta", "Ta", "Ta", "Ta", "Ta", "Ta", "Ta", "Ta", "Ta", "Ta", "Ta", "Ta", "Ta", "Ta", "Ta", "Ta", "Ta", "Ta", "Ta", "Ta", "Ta", "Ta", "Ta", "Ta", "Ta", "Ta", "Ta", "Ta", "Ta", "Ta", "Ta", "Ta", "Ta", "Ta", "Ta", "Ta", "Ta", "Tl", "Ta", "Ta", "Ta", "Ta", "Ta", "Ta", "Ta", "Ta"], "cell": [[9.9156, 0.0, 0.0], [0.0, 10.45196, 0.0], [0.0, 0.0, 19.384134]], "positions": [[2.115443, 2.946243, 15.046419], [3.302542, 1.022587, 16.414463], [3.297791, 4.179798, 17.290746], [1.620384, 2.124091, 18.351805], [9.889448, 0.009969, 19.397035], [3.265813, 3.10364, 1.060963], [1.611327, 1.082763, 2.165057], [1.68779, 4.157141, 3.070023], [3.170708, 2.118915, 4.307635], [1.252751, 0.351523, 14.021171], [4.175066, 3.659208, 12.698059], [2.521274, 1.561765, 11.81243], [2.505966, 4.73573, 10.750959], [0.858665, 2.628107, 9.729644], [2.481784, 0.518703, 8.666832], [2.483923, 3.697293, 7.561264], [0.911701, 1.564083, 6.628907], [3.935681, 4.783116, 5.394981], [3.44472, 8.33015, 15.125235], [4.890921, 6.292986, 16.368281], [4.928426, 9.401159, 17.318764], [3.285196, 7.343016, 18.380368], [1.626326, 5.219236, 19.389035], [4.941328, 8.329775, 1.060803], [3.283071, 6.282264, 2.149816], [3.297848, 9.425087, 3.003894], [4.630897, 7.443395, 4.333819], [2.796039, 5.623909, 14.005298], [5.789759, 8.90279, 12.712202], [4.177945, 6.777833, 11.807238], [4.181341, 9.984164, 10.711116], [2.534715, 7.863474, 9.670491], [4.161608, 5.725351, 8.643701], [4.186429, 8.893807, 7.574967], [2.527702, 6.799258, 6.671319], [5.493365, 10.035853, 5.390554], [5.17839, 3.130765, 15.108646], [6.549595, 1.051328, 16.41612], [6.578007, 4.203761, 17.318153], [4.951896, 2.132282, 18.403332], [3.275316, 0.007698, 19.412327], [6.588406, 3.109344, 1.04242], [4.967776, 1.05272, 2.140443], [4.976556, 4.168514, 3.031383], [6.386407, 2.155095, 4.313057], [4.376105, 0.479421, 14.009626], [7.390048, 3.64206, 12.682704], [5.808608, 1.553688, 11.790675], [5.82646, 4.758029, 10.702931], [4.158007, 2.642122, 9.678814], [5.824627, 0.514641, 8.682108], [5.828191, 3.693651, 7.566463], [4.178068, 1.594556, 6.705516], [7.329121, 4.721393, 5.433096], [6.659933, 8.415383, 15.191219], [8.160962, 6.310868, 16.40841], [8.266962, 9.387135, 17.264115], [6.590778, 7.356227, 18.39514], [4.935571, 5.236897, 19.425416], [8.236975, 8.334776, 1.061301], [6.58295, 6.305746, 2.16799], [6.655761, 9.390556, 3.071222], [8.117107, 7.347368, 4.310684], [5.985406, 5.744651, 13.98101], [9.057109, 8.932259, 12.778678], [7.402222, 6.830398, 11.746094], [7.511912, 9.973482, 10.751927], [5.810736, 7.870456, 9.671803], [7.459458, 5.737054, 8.665105], [7.45995, 8.926355, 7.554378], [5.867669, 6.791002, 6.61869], [8.889071, 10.0105, 5.392957], [8.267047, 3.121167, 15.192936], [9.857586, 1.084442, 16.255466], [9.902256, 4.164184, 17.245619], [8.281339, 2.128762, 18.340598], [6.611853, 0.007503, 19.410366], [9.900914, 3.110896, 1.040127], [8.256944, 1.06222, 2.132913], [8.264894, 4.199115, 3.004713], [9.583709, 2.211866, 4.338896], [7.550812, 0.555261, 13.993132], [0.849353, 3.624833, 12.778725], [9.150832, 1.552005, 11.882769], [9.157996, 4.726347, 10.742508], [7.492606, 2.632341, 9.715333], [9.127617, 0.519307, 8.668129], [9.146795, 3.65896, 7.586722], [7.491183, 1.575477, 6.675346], [0.541323, 4.801235, 5.398513], [0.325384, 8.358741, 15.138068], [1.651898, 6.253943, 16.391027], [1.595986, 9.418057, 17.285607], [-0.019222, 7.329349, 18.352661], [8.243523, 5.238134, 19.395332], [1.613154, 8.331613, 1.035549], [9.925951, 6.275531, 2.129982], [0.02145, 9.392262, 3.029185], [1.42904, 7.375413, 4.314194], [9.253751, 5.782606, 13.905966], [2.517469, 8.862474, 12.669412], [0.904796, 6.826038, 11.739474], [0.857054, 9.963933, 10.734488], [9.117591, 7.867358, 9.696735], [0.852266, 5.735709, 8.703019], [0.854779, 8.923473, 7.56583], [9.138422, 6.808745, 6.703787], [2.372839, 9.941518, 5.433302]]}}, {"cell": "Σ5(310) tilt boundary with one Tl", "site": "in place of one Ta, 0.1 Å from site 3, 14 neighbours at 2.90–3.88 Å and the next at 4.52", "energy_from_the_grain_eV": -0.054, "k_mesh": [3, 3, 2], "energy_eV": -1075479.7211835985, "stress_GPa": [[3.6907, -0.5219, 0.2291], [-0.5219, 1.8346, -0.1329], [0.2291, -0.1329, -0.8339]], "total_site_moment_bohr_magnetons": 0.0, "start_made_by": "relaxation in the learned potential PET-OMat", "start_angstrom": {"symbols": ["Ta", "Ta", "Ta", "Ta", "Ta", "Ta", "Ta", "Ta", "Ta", "Ta", "Ta", "Ta", "Ta", "Ta", "Ta", "Ta", "Ta", "Ta", "Ta", "Ta", "Ta", "Ta", "Ta", "Ta", "Ta", "Ta", "Ta", "Ta", "Ta", "Ta", "Ta", "Ta", "Ta", "Ta", "Ta", "Ta", "Ta", "Ta", "Ta", "Ta", "Ta", "Ta", "Ta", "Ta", "Ta", "Ta", "Ta", "Ta", "Ta", "Ta", "Ta", "Ta", "Ta", "Ta", "Ta", "Ta", "Ta", "Ta", "Ta", "Ta", "Ta", "Ta", "Ta", "Ta", "Ta", "Tl", "Ta", "Ta", "Ta", "Ta", "Ta", "Ta", "Ta", "Ta", "Ta", "Ta", "Ta", "Ta", "Ta", "Ta", "Ta", "Ta", "Ta", "Ta", "Ta", "Ta", "Ta", "Ta", "Ta", "Ta", "Ta", "Ta", "Ta", "Ta", "Ta", "Ta", "Ta", "Ta", "Ta", "Ta", "Ta", "Ta", "Ta", "Ta", "Ta", "Ta", "Ta", "Ta"], "cell": [[9.9156, 0.0, 0.0], [0.0, 10.45196, 0.0], [0.0, 0.0, 19.384134]], "positions": [[1.818951, 3.127524, 15.103906], [3.262061, 1.107451, 16.368481], [3.308517, 4.17863, 17.262388], [1.649948, 2.150065, 18.363876], [9.90711, 0.028856, 19.398553], [3.287947, 3.137096, 1.034998], [1.647003, 1.093352, 2.143247], [1.68357, 4.194065, 3.026722], [3.070969, 2.17586, 4.327917], [1.120226, 0.447624, 14.038416], [4.113141, 3.678085, 12.754806], [2.511719, 1.532586, 11.843074], [2.523562, 4.73298, 10.733292], [0.872952, 2.579559, 9.688745], [2.493268, 0.492886, 8.671582], [2.501681, 3.669192, 7.557364], [0.870697, 1.559155, 6.668635], [3.949935, 4.751732, 5.398124], [3.497141, 8.358633, 15.118646], [4.894984, 6.327318, 16.391466], [4.923463, 9.433532, 17.300481], [3.300881, 7.370879, 18.388019], [1.640821, 5.253909, 19.401469], [4.94117, 8.360187, 1.046508], [3.29352, 6.321215, 2.147687], [3.33147, 9.413953, 3.032445], [4.729271, 7.397873, 4.333085], [2.68662, 5.74198, 14.002245], [5.750461, 8.912954, 12.734365], [4.181788, 6.745321, 11.841005], [4.167264, 9.936241, 10.732197], [2.505548, 7.822288, 9.711359], [4.144801, 5.716264, 8.667256], [4.141049, 8.897644, 7.556269], [2.531434, 6.765313, 6.651876], [5.573169, 10.002171, 5.388168], [5.272545, 3.018531, 15.06394], [6.590344, 1.066112, 16.417269], [6.60142, 4.20905, 17.253665], [4.952967, 2.151652, 18.381865], [3.292733, 0.032464, 19.408156], [6.597889, 3.139281, 1.034367], [4.950139, 1.092273, 2.147257], [4.983697, 4.195686, 3.020323], [6.363439, 2.188237, 4.333197], [4.409422, 0.42516, 14.055357], [7.42971, 3.673162, 12.697025], [5.798163, 1.549207, 11.839564], [5.75731, 4.64417, 10.67892], [4.137633, 2.585772, 9.700139], [5.800364, 0.480721, 8.677817], [5.814545, 3.67497, 7.578396], [4.187478, 1.561004, 6.674319], [7.213802, 4.772232, 5.378487], [6.696012, 8.386095, 15.180175], [8.218111, 6.335738, 16.347846], [8.266518, 9.413149, 17.270167], [6.609839, 7.373712, 18.373115], [4.950224, 5.250595, 19.401156], [8.247548, 8.361563, 1.039522], [6.603894, 6.317675, 2.142957], [6.637031, 9.420009, 3.028702], [8.026593, 7.41013, 4.324156], [6.079956, 5.577414, 14.159417], [9.108254, 8.980664, 12.755675], [7.526342, 6.722395, 11.821844], [7.470829, 9.955754, 10.72384], [5.768481, 7.853314, 9.646334], [7.455281, 5.719168, 8.660938], [7.456752, 8.901214, 7.562321], [5.838222, 6.779982, 6.683806], [8.869681, 10.006814, 5.38242], [8.454477, 3.092204, 15.081308], [9.87986, 1.090614, 16.364064], [9.897101, 4.205879, 17.259603], [8.27277, 2.152928, 18.377961], [6.60509, 0.032925, 19.412934], [9.901538, 3.138511, 1.034612], [8.255094, 1.094962, 2.145519], [8.290501, 4.195387, 3.024244], [9.675913, 2.186609, 4.327028], [7.623334, 0.478276, 14.025061], [0.813191, 3.654504, 12.699722], [9.104884, 1.528248, 11.831952], [9.185603, 4.647555, 10.654003], [7.455891, 2.604792, 9.691191], [9.098248, 0.483162, 8.673399], [9.109186, 3.677639, 7.569822], [7.48519, 1.557613, 6.669233], [0.613261, 4.772067, 5.386076], [0.255183, 8.285115, 15.086024], [1.635542, 6.298496, 16.390492], [1.634593, 9.430255, 17.27018], [-0.011538, 7.370889, 18.37064], [8.255122, 5.255721, 19.400247], [1.633663, 8.36345, 1.041576], [9.908544, 6.317791, 2.142193], [0.028643, 9.425344, 3.02683], [1.3948, 7.414979, 4.330243], [9.454737, 5.615749, 14.10737], [2.46868, 8.850328, 12.713311], [0.834152, 6.778772, 11.821954], [0.855271, 9.944872, 10.732234], [9.182385, 7.870395, 9.606142], [0.854532, 5.717414, 8.657902], [0.85865, 8.898565, 7.539683], [9.126838, 6.775281, 6.672752], [2.276779, 10.004392, 5.395037]]}, "relaxed_by_dft_angstrom": {"symbols": ["Ta", "Ta", "Ta", "Ta", "Ta", "Ta", "Ta", "Ta", "Ta", "Ta", "Ta", "Ta", "Ta", "Ta", "Ta", "Ta", "Ta", "Ta", "Ta", "Ta", "Ta", "Ta", "Ta", "Ta", "Ta", "Ta", "Ta", "Ta", "Ta", "Ta", "Ta", "Ta", "Ta", "Ta", "Ta", "Ta", "Ta", "Ta", "Ta", "Ta", "Ta", "Ta", "Ta", "Ta", "Ta", "Ta", "Ta", "Ta", "Ta", "Ta", "Ta", "Ta", "Ta", "Ta", "Ta", "Ta", "Ta", "Ta", "Ta", "Ta", "Ta", "Ta", "Ta", "Ta", "Ta", "Tl", "Ta", "Ta", "Ta", "Ta", "Ta", "Ta", "Ta", "Ta", "Ta", "Ta", "Ta", "Ta", "Ta", "Ta", "Ta", "Ta", "Ta", "Ta", "Ta", "Ta", "Ta", "Ta", "Ta", "Ta", "Ta", "Ta", "Ta", "Ta", "Ta", "Ta", "Ta", "Ta", "Ta", "Ta", "Ta", "Ta", "Ta", "Ta", "Ta", "Ta", "Ta", "Ta"], "cell": [[9.9156, 0.0, 0.0], [0.0, 10.45196, 0.0], [0.0, 0.0, 19.384134]], "positions": [[1.749451, 3.152986, 15.114881], [3.233118, 1.089525, 16.335762], [3.318157, 4.149229, 17.250048], [1.64724, 2.130363, 18.346781], [9.904883, 0.003469, 19.394027], [3.297495, 3.117115, 1.030637], [1.666293, 1.046677, 2.128439], [1.663655, 4.203531, 2.981991], [2.956287, 2.232158, 4.337235], [1.15592, 0.434414, 14.038171], [4.101782, 3.706137, 12.79281], [2.530818, 1.552609, 11.85217], [2.54078, 4.753589, 10.743479], [0.882095, 2.592202, 9.69096], [2.505677, 0.513043, 8.667855], [2.537087, 3.664194, 7.581224], [0.84832, 1.588867, 6.702184], [3.895597, 4.779242, 5.392621], [3.450044, 8.391976, 15.169986], [4.884416, 6.296693, 16.382732], [4.894861, 9.433173, 17.336682], [3.299926, 7.352446, 18.391481], [1.637941, 5.237096, 19.403493], [4.926506, 8.33412, 1.053144], [3.313048, 6.296003, 2.143613], [3.348761, 9.383276, 3.071365], [4.824652, 7.339827, 4.294695], [2.601624, 5.809084, 13.96159], [5.781681, 8.939195, 12.716891], [4.193349, 6.772634, 11.845081], [4.170546, 9.959432, 10.721757], [2.501829, 7.847838, 9.701272], [4.147738, 5.737132, 8.678124], [4.123444, 8.933896, 7.543084], [2.530457, 6.781747, 6.680916], [5.707837, 9.939281, 5.424228], [5.353923, 2.99574, 15.062613], [6.588679, 1.021424, 16.427693], [6.599403, 4.198641, 17.272696], [4.94269, 2.13281, 18.379473], [3.287371, 0.017449, 19.416751], [6.599365, 3.115814, 1.053297], [4.922933, 1.092669, 2.175073], [4.989292, 4.169223, 3.047849], [6.430549, 2.157037, 4.325838], [4.430598, 0.436717, 14.032712], [7.434885, 3.656079, 12.69754], [5.771736, 1.587988, 11.815864], [5.759063, 4.662556, 10.687858], [4.138426, 2.609087, 9.695243], [5.787777, 0.502382, 8.661557], [5.792624, 3.685573, 7.571171], [4.214373, 1.545351, 6.619756], [7.124391, 4.820259, 5.349928], [6.618413, 8.417834, 15.201083], [8.202774, 6.330887, 16.330705], [8.270967, 9.375603, 17.254738], [6.608002, 7.352611, 18.363879], [4.95187, 5.226639, 19.395772], [8.253391, 8.34195, 1.035149], [6.622162, 6.272527, 2.129209], [6.617923, 9.425067, 2.991414], [7.926617, 7.444387, 4.330058], [6.089313, 5.585111, 14.136503], [9.092297, 9.001586, 12.797796], [7.52621, 6.738427, 11.81994], [7.487893, 9.984987, 10.736989], [5.779752, 7.872249, 9.64043], [7.463092, 5.730567, 8.642247], [7.487559, 8.887451, 7.594982], [5.829467, 6.812029, 6.699078], [8.847027, 10.007094, 5.401676], [8.419733, 3.138668, 15.105141], [9.852988, 1.077278, 16.34182], [9.870122, 4.197121, 17.285341], [8.272025, 2.125647, 18.374495], [6.597361, 0.017793, 19.414298], [9.887428, 3.111906, 1.034343], [8.271789, 1.07059, 2.139554], [8.318705, 4.162466, 3.05825], [9.785729, 2.107419, 4.2856], [7.545703, 0.533338, 13.979152], [0.828723, 3.672415, 12.675947], [9.113819, 1.540215, 11.834157], [9.186484, 4.673224, 10.642841], [7.455398, 2.63268, 9.683895], [9.100458, 0.49666, 8.69391], [9.097028, 3.711886, 7.557164], [7.484301, 1.575439, 6.698053], [0.741101, 4.705624, 5.411835], [0.356572, 8.250792, 15.079052], [1.641758, 6.251455, 16.410998], [1.624363, 9.428452, 17.293775], [-0.017619, 7.350888, 18.372494], [8.251413, 5.240917, 19.404799], [1.633133, 8.338502, 1.062471], [9.881042, 6.316239, 2.163954], [0.029268, 9.400498, 3.051549], [1.452884, 7.384845, 4.328717], [9.487727, 5.630435, 14.075171], [2.50269, 8.858365, 12.714596], [0.827164, 6.818934, 11.814555], [0.855015, 9.965882, 10.746723], [9.180248, 7.880159, 9.609118], [0.847025, 5.729128, 8.642471], [0.852677, 8.909397, 7.541358], [9.159965, 6.768947, 6.618183], [2.168645, 10.068918, 5.363923]]}}, {"cell": "clean Σ5(210) tilt boundary", "k_mesh": [3, 5, 2], "energy_eV": -835308.8032134116, "stress_GPa": [[0.7953, 0.0157, -0.1755], [0.0157, 1.0416, 0.3076], [-0.1755, 0.3076, 0.9779]], "total_site_moment_bohr_magnetons": 0.0, "start_made_by": "relaxation in the learned potential PET-OMat", "start_angstrom": {"symbols": ["Ta", "Ta", "Ta", "Ta", "Ta", "Ta", "Ta", "Ta", "Ta", "Ta", "Ta", "Ta", "Ta", "Ta", "Ta", "Ta", "Ta", "Ta", "Ta", "Ta", "Ta", "Ta", "Ta", "Ta", "Ta", "Ta", "Ta", "Ta", "Ta", "Ta", "Ta", "Ta", "Ta", "Ta", "Ta", "Ta", "Ta", "Ta", "Ta", "Ta", "Ta", "Ta", "Ta", "Ta", "Ta", "Ta", "Ta", "Ta", "Ta", "Ta", "Ta", "Ta", "Ta", "Ta", "Ta", "Ta", "Ta", "Ta", "Ta", "Ta", "Ta", "Ta", "Ta", "Ta", "Ta", "Ta", "Ta", "Ta", "Ta", "Ta", "Ta", "Ta", "Ta", "Ta", "Ta", "Ta", "Ta", "Ta", "Ta", "Ta", "Ta", "Ta", "Ta", "Ta"], "cell": [[9.9156, 0.0, 0.0], [0.0, 7.390652, -0.0], [-0.110173, -1.354953, 21.16825]], "positions": [[2.331821, 5.720113, 16.46456], [0.707757, 3.437848, 17.27122], [2.367544, 1.198331, 17.72173], [0.707716, -0.966713, 18.577754], [2.358245, 4.180233, 19.387665], [0.709623, 1.94522, 20.054784], [2.362654, -0.242961, 20.779695], [0.817582, 6.259807, 0.418793], [2.470614, 4.071626, 1.143704], [0.821991, 1.836613, 1.810823], [2.47252, 6.983559, 2.620734], [0.812692, 4.818515, 3.476759], [2.47248, 2.578999, 3.927269], [0.848415, 0.296733, 4.733928], [2.388651, 2.924441, 15.149951], [0.732901, 0.554519, 15.19056], [2.448808, 5.698879, 13.828199], [0.764346, 3.420771, 13.027837], [2.407358, 1.151519, 12.613244], [0.765947, 6.351472, 11.695096], [2.420421, 4.150055, 10.894097], [0.759815, 1.866792, 10.304392], [2.41429, -0.334626, 9.503392], [0.772878, 4.865328, 8.585244], [2.41589, 2.596075, 8.170651], [0.731429, 0.317967, 7.370289], [2.447335, 5.462327, 6.007928], [0.791585, 3.092405, 6.048538], [5.637021, 5.720113, 16.46456], [4.012957, 3.437848, 17.27122], [5.672744, 1.198331, 17.72173], [4.012916, -0.966713, 18.577754], [5.663445, 4.180233, 19.387665], [4.014823, 1.94522, 20.054784], [5.667854, -0.242961, 20.779695], [4.122782, 6.259807, 0.418793], [5.775814, 4.071626, 1.143704], [4.127191, 1.836613, 1.810823], [5.77772, 6.983559, 2.620734], [4.117892, 4.818515, 3.476759], [5.77768, 2.578999, 3.927269], [4.153615, 0.296733, 4.733928], [5.693851, 2.924441, 15.149951], [4.038101, 0.554519, 15.19056], [5.754008, 5.698879, 13.828199], [4.069546, 3.420771, 13.027837], [5.712558, 1.151519, 12.613244], [4.071147, 6.351472, 11.695096], [5.725621, 4.150055, 10.894097], [4.065015, 1.866792, 10.304392], [5.71949, -0.334626, 9.503392], [4.078078, 4.865328, 8.585244], [5.72109, 2.596075, 8.170651], [4.036629, 0.317967, 7.370289], [5.752535, 5.462327, 6.007928], [4.096785, 3.092405, 6.048538], [8.942221, 5.720113, 16.46456], [7.318157, 3.437848, 17.27122], [8.977944, 1.198331, 17.72173], [7.318116, -0.966713, 18.577754], [8.968645, 4.180233, 19.387665], [7.320023, 1.94522, 20.054784], [8.973054, -0.242961, 20.779695], [7.427982, 6.259807, 0.418793], [9.081014, 4.071626, 1.143704], [7.432391, 1.836613, 1.810823], [9.08292, 6.983559, 2.620734], [7.423092, 4.818515, 3.476759], [9.08288, 2.578999, 3.927269], [7.458815, 0.296733, 4.733928], [8.999051, 2.924441, 15.149951], [7.343301, 0.554519, 15.19056], [9.059208, 5.698879, 13.828199], [7.374746, 3.420771, 13.027837], [9.017758, 1.151519, 12.613244], [7.376347, 6.351472, 11.695096], [9.030821, 4.150055, 10.894097], [7.370215, 1.866792, 10.304392], [9.02469, -0.334626, 9.503392], [7.383278, 4.865328, 8.585244], [9.02629, 2.596075, 8.170651], [7.341829, 0.317967, 7.370289], [9.057735, 5.462327, 6.007928], [7.401985, 3.092405, 6.048538]]}, "relaxed_by_dft_angstrom": {"symbols": ["Ta", "Ta", "Ta", "Ta", "Ta", "Ta", "Ta", "Ta", "Ta", "Ta", "Ta", "Ta", "Ta", "Ta", "Ta", "Ta", "Ta", "Ta", "Ta", "Ta", "Ta", "Ta", "Ta", "Ta", "Ta", "Ta", "Ta", "Ta", "Ta", "Ta", "Ta", "Ta", "Ta", "Ta", "Ta", "Ta", "Ta", "Ta", "Ta", "Ta", "Ta", "Ta", "Ta", "Ta", "Ta", "Ta", "Ta", "Ta", "Ta", "Ta", "Ta", "Ta", "Ta", "Ta", "Ta", "Ta", "Ta", "Ta", "Ta", "Ta", "Ta", "Ta", "Ta", "Ta", "Ta", "Ta", "Ta", "Ta", "Ta", "Ta", "Ta", "Ta", "Ta", "Ta", "Ta", "Ta", "Ta", "Ta", "Ta", "Ta", "Ta", "Ta", "Ta", "Ta"], "cell": [[9.9156, 0.0, 0.0], [0.0, 7.390652, 0.0], [-0.110173, -1.354953, 21.16825]], "positions": [[2.364726, 5.75536, 16.463257], [0.719216, 3.47511, 17.212908], [2.372584, 1.212873, 17.732911], [0.716067, -0.950375, 18.573926], [2.365039, 4.183487, 19.363281], [0.711628, 1.952813, 20.061091], [2.363083, -0.239271, 20.784407], [0.817154, 6.256117, 0.414081], [2.468608, 4.064034, 1.137398], [0.815198, 1.833359, 1.835207], [2.464169, 6.967221, 2.624562], [0.807653, 4.803973, 3.465577], [2.461021, 2.541736, 3.985581], [0.815511, 0.261486, 4.735232], [2.391079, 2.833322, 15.153283], [0.73687, 0.506057, 15.173899], [2.424393, 5.732761, 13.83112], [0.758031, 3.450797, 13.090516], [2.407962, 1.176406, 12.5863], [0.762352, 6.370511, 11.702015], [2.417459, 4.134384, 10.928939], [0.762777, 1.882463, 10.269549], [2.417885, -0.353665, 9.496474], [0.772275, 4.84044, 8.612188], [2.422205, 2.56605, 8.107973], [0.755844, 0.284086, 7.367368], [2.443366, 5.51079, 6.024589], [0.789157, 3.183525, 6.045205], [5.669926, 5.75536, 16.463257], [4.024416, 3.47511, 17.212908], [5.677784, 1.212873, 17.732911], [4.021267, -0.950375, 18.573926], [5.670239, 4.183487, 19.363281], [4.016828, 1.952813, 20.061091], [5.668283, -0.239271, 20.784407], [4.122354, 6.256117, 0.414081], [5.773808, 4.064034, 1.137398], [4.120398, 1.833359, 1.835207], [5.769369, 6.967221, 2.624562], [4.112853, 4.803973, 3.465577], [5.766221, 2.541736, 3.985581], [4.120711, 0.261486, 4.735232], [5.696279, 2.833322, 15.153283], [4.04207, 0.506057, 15.173899], [5.729593, 5.732761, 13.83112], [4.063231, 3.450797, 13.090516], [5.713162, 1.176406, 12.5863], [4.067552, 6.370511, 11.702015], [5.722659, 4.134384, 10.928939], [4.067977, 1.882463, 10.269549], [5.723085, -0.353665, 9.496474], [4.077475, 4.84044, 8.612188], [5.727405, 2.56605, 8.107973], [4.061044, 0.284086, 7.367368], [5.748566, 5.51079, 6.024589], [4.094357, 3.183525, 6.045205], [8.975126, 5.75536, 16.463257], [7.329616, 3.47511, 17.212908], [8.982984, 1.212873, 17.732911], [7.326467, -0.950375, 18.573926], [8.975439, 4.183487, 19.363281], [7.322028, 1.952813, 20.061091], [8.973483, -0.239271, 20.784407], [7.427554, 6.256117, 0.414081], [9.079008, 4.064034, 1.137398], [7.425598, 1.833359, 1.835207], [9.074569, 6.967221, 2.624562], [7.418053, 4.803973, 3.465577], [9.071421, 2.541736, 3.985581], [7.425911, 0.261486, 4.735232], [9.001479, 2.833322, 15.153283], [7.34727, 0.506057, 15.173899], [9.034793, 5.732761, 13.83112], [7.368431, 3.450797, 13.090516], [9.018362, 1.176406, 12.5863], [7.372752, 6.370511, 11.702015], [9.027859, 4.134384, 10.928939], [7.373177, 1.882463, 10.269549], [9.028285, -0.353665, 9.496474], [7.382675, 4.84044, 8.612188], [9.032605, 2.56605, 8.107973], [7.366244, 0.284086, 7.367368], [9.053766, 5.51079, 6.024589], [7.399557, 3.183525, 6.045205]]}}, {"cell": "Σ5(210) tilt boundary with one Tl", "site": "in place of one Ta, 0.0 Å from site 2, 12 neighbours at 2.81–3.24 Å and the next at 4.44", "energy_from_the_grain_eV": -0.239, "k_mesh": [3, 5, 2], "energy_eV": -836822.5483574265, "stress_GPa": [[0.3506, 0.0021, -0.2232], [0.0021, 0.5207, 0.2885], [-0.2232, 0.2885, 0.3487]], "total_site_moment_bohr_magnetons": 0.0, "start_made_by": "relaxation in the learned potential PET-OMat", "start_angstrom": {"symbols": ["Ta", "Ta", "Ta", "Ta", "Ta", "Ta", "Ta", "Ta", "Ta", "Ta", "Ta", "Ta", "Ta", "Ta", "Ta", "Ta", "Ta", "Ta", "Ta", "Ta", "Ta", "Ta", "Ta", "Ta", "Ta", "Ta", "Ta", "Tl", "Ta", "Ta", "Ta", "Ta", "Ta", "Ta", "Ta", "Ta", "Ta", "Ta", "Ta", "Ta", "Ta", "Ta", "Ta", "Ta", "Ta", "Ta", "Ta", "Ta", "Ta", "Ta", "Ta", "Ta", "Ta", "Ta", "Ta", "Ta", "Ta", "Ta", "Ta", "Ta", "Ta", "Ta", "Ta", "Ta", "Ta", "Ta", "Ta", "Ta", "Ta", "Ta", "Ta", "Ta", "Ta", "Ta", "Ta", "Ta", "Ta", "Ta", "Ta", "Ta", "Ta", "Ta", "Ta", "Ta"], "cell": [[9.9156, 0.0, 0.0], [0.0, 7.390652, 0.0], [-0.110173, -1.354953, 21.16825]], "positions": [[2.347897, 5.746968, 16.463681], [0.713245, 3.468248, 17.216567], [2.367041, 1.206158, 17.737958], [0.706976, -0.958608, 18.576265], [2.354489, 4.178203, 19.364826], [0.702206, 1.949414, 20.059835], [2.351315, -0.246039, 20.773091], [0.805512, 6.254231, 0.412395], [2.454037, 4.057937, 1.148507], [0.799908, 1.825639, 1.824642], [2.448289, 6.969853, 2.63138], [0.798139, 4.834166, 3.428192], [2.479576, 2.533343, 3.916181], [0.784415, 0.262164, 4.724392], [2.398976, 2.824929, 15.163235], [0.741132, 0.497945, 15.184699], [2.452888, 5.725003, 13.837416], [0.775571, 3.436574, 13.104751], [2.422196, 1.155211, 12.611926], [0.780582, 6.352525, 11.703237], [2.432679, 4.107346, 10.935363], [0.784229, 1.851372, 10.291586], [2.436273, -0.377459, 9.480514], [0.785934, 4.849448, 8.668798], [2.476088, 2.546319, 8.187436], [0.801461, 0.281725, 7.375215], [2.508318, 5.702308, 6.070223], [0.793325, 3.308818, 6.048099], [5.654603, 5.745255, 16.46484], [4.01888, 3.468163, 17.217646], [5.672684, 1.206566, 17.738059], [4.011261, -0.955889, 18.570861], [5.660374, 4.17896, 19.364639], [4.003861, 1.951224, 20.060627], [5.656807, -0.244327, 20.780752], [4.106328, 6.247714, 0.414332], [5.762448, 4.063922, 1.125315], [4.127057, 1.824002, 1.813268], [5.754173, 6.958101, 2.611705], [4.101982, 4.804921, 3.46406], [5.751562, 2.565061, 4.016591], [4.108106, 0.307952, 4.729101], [5.702444, 2.820536, 15.162686], [4.044946, 0.493974, 15.195784], [5.759026, 5.722342, 13.83774], [4.07948, 3.440895, 13.102908], [5.727745, 1.154816, 12.60235], [4.083004, 6.34432, 11.700281], [5.741087, 4.108321, 10.953115], [4.112414, 1.846132, 10.304705], [5.744892, -0.383145, 9.500187], [4.091554, 4.822015, 8.636379], [5.750924, 2.580601, 8.086749], [4.127681, 0.33231, 7.374056], [5.750896, 5.501605, 6.05809], [4.048341, 3.233305, 6.052064], [8.960404, 5.745699, 16.4633], [7.323383, 3.467771, 17.217487], [8.978806, 1.205636, 17.737603], [7.318404, -0.956201, 18.570739], [8.965979, 4.177917, 19.364795], [7.315539, 1.951085, 20.060749], [8.963033, -0.246356, 20.772584], [7.420718, 6.247665, 0.414461], [9.070918, 4.05829, 1.148586], [7.388664, 1.823706, 1.813091], [9.061605, 6.969767, 2.631424], [7.411284, 4.804487, 3.463251], [9.024211, 2.531612, 3.914069], [7.366935, 0.311275, 4.727491], [9.005354, 2.823613, 15.163006], [7.35203, 0.492926, 15.194894], [9.065188, 5.723743, 13.837138], [7.388045, 3.440558, 13.10218], [9.032657, 1.154936, 12.611226], [7.393996, 6.344331, 11.700161], [9.05062, 4.107702, 10.934445], [7.371875, 1.847109, 10.303394], [9.051883, -0.37713, 9.479717], [7.397093, 4.821945, 8.636124], [9.023855, 2.546512, 8.18513], [7.393435, 0.330385, 7.37166], [8.991766, 5.704655, 6.070155], [7.454455, 3.236194, 6.050237]]}, "relaxed_by_dft_angstrom": {"symbols": ["Ta", "Ta", "Ta", "Ta", "Ta", "Ta", "Ta", "Ta", "Ta", "Ta", "Ta", "Ta", "Ta", "Ta", "Ta", "Ta", "Ta", "Ta", "Ta", "Ta", "Ta", "Ta", "Ta", "Ta", "Ta", "Ta", "Ta", "Tl", "Ta", "Ta", "Ta", "Ta", "Ta", "Ta", "Ta", "Ta", "Ta", "Ta", "Ta", "Ta", "Ta", "Ta", "Ta", "Ta", "Ta", "Ta", "Ta", "Ta", "Ta", "Ta", "Ta", "Ta", "Ta", "Ta", "Ta", "Ta", "Ta", "Ta", "Ta", "Ta", "Ta", "Ta", "Ta", "Ta", "Ta", "Ta", "Ta", "Ta", "Ta", "Ta", "Ta", "Ta", "Ta", "Ta", "Ta", "Ta", "Ta", "Ta", "Ta", "Ta", "Ta", "Ta", "Ta", "Ta"], "cell": [[9.9156, 0.0, 0.0], [0.0, 7.390652, 0.0], [-0.110173, -1.354953, 21.16825]], "positions": [[2.375855, 5.744454, 16.469204], [0.722922, 3.468816, 17.217561], [2.373799, 1.200892, 17.734219], [0.717517, -0.963194, 18.578587], [2.362862, 4.173873, 19.368786], [0.711446, 1.949666, 20.059432], [2.362115, -0.246585, 20.771811], [0.816791, 6.264402, 0.40715], [2.465179, 4.058578, 1.143681], [0.81337, 1.819219, 1.819337], [2.471945, 6.978615, 2.620095], [0.805771, 4.830989, 3.4248], [2.503921, 2.550317, 3.885252], [0.813031, 0.248258, 4.717434], [2.393599, 2.827247, 15.167386], [0.741278, 0.497213, 15.160704], [2.410473, 5.710943, 13.842972], [0.760296, 3.428184, 13.104267], [2.415478, 1.161157, 12.604575], [0.76561, 6.36734, 11.721994], [2.420421, 4.123759, 10.941606], [0.770258, 1.862651, 10.289709], [2.43413, -0.355176, 9.513152], [0.77768, 4.861618, 8.671427], [2.469872, 2.569576, 8.219396], [0.769004, 0.264019, 7.397039], [2.476927, 5.635756, 6.038399], [0.79166, 3.189245, 6.048967], [5.674634, 5.733738, 16.476225], [4.029555, 3.461035, 17.219287], [5.680121, 1.199128, 17.730955], [4.020534, -0.961672, 18.574305], [5.67121, 4.178425, 19.36083], [4.01195, 1.952368, 20.061162], [5.667653, -0.24523, 20.781702], [4.117369, 6.24967, 0.417923], [5.772256, 4.066322, 1.125798], [4.151805, 1.819037, 1.808983], [5.767609, 6.959564, 2.618108], [4.1233, 4.800952, 3.442851], [5.762262, 2.564358, 4.03494], [4.121767, 0.317277, 4.74291], [5.699322, 2.814948, 15.165312], [4.044957, 0.492613, 15.156943], [5.724778, 5.722368, 13.851128], [4.064936, 3.438943, 13.106392], [5.719385, 1.166195, 12.593927], [4.069863, 6.357543, 11.715803], [5.727209, 4.132731, 10.958078], [4.109575, 1.86472, 10.306542], [5.730602, -0.36718, 9.510763], [4.095069, 4.829201, 8.650767], [5.736503, 2.581545, 8.075721], [4.080667, 0.338225, 7.372066], [5.749299, 5.506415, 6.035487], [4.028248, 3.242034, 6.055814], [8.972707, 5.744179, 16.468351], [7.331577, 3.461011, 17.218824], [8.986089, 1.200819, 17.73385], [7.330543, -0.961709, 18.574262], [8.979487, 4.173567, 19.3689], [7.326994, 1.95213, 20.060535], [8.974052, -0.24712, 20.770938], [7.430878, 6.249399, 0.417256], [9.07955, 4.058756, 1.144157], [7.389729, 1.818727, 1.806735], [9.063822, 6.979696, 2.619199], [7.405535, 4.801073, 3.443086], [9.024413, 2.549591, 3.880496], [7.412781, 0.320849, 4.741544], [9.005981, 2.827974, 15.16706], [7.354193, 0.494221, 15.157689], [9.038791, 5.710975, 13.842463], [7.371716, 3.43856, 13.10573], [9.022339, 1.161331, 12.603419], [7.37742, 6.35762, 11.715093], [9.033768, 4.123847, 10.942045], [7.347624, 1.865125, 10.304277], [9.026505, -0.356065, 9.512229], [7.3741, 4.828807, 8.651072], [8.999985, 2.570234, 8.214502], [7.381082, 0.334575, 7.370656], [9.021855, 5.635952, 6.043375], [7.470231, 3.241996, 6.050985]]}}, {"cell": "Σ5(210) tilt boundary with one Tl", "site": "in place of one Ta, 0.1 Å from site 3, with like sites only 2.63 Å apart, 12 neighbours at 2.75–3.29 Å and the next at 4.28", "energy_from_the_grain_eV": -0.232, "k_mesh": [3, 5, 2], "energy_eV": -836822.5373640764, "stress_GPa": [[0.3152, 0.0039, -0.212], [0.0039, 0.8021, 0.1914], [-0.212, 0.1914, 0.1972]], "total_site_moment_bohr_magnetons": 0.0, "start_made_by": "relaxation in the learned potential PET-OMat", "start_angstrom": {"symbols": ["Ta", "Ta", "Ta", "Ta", "Ta", "Ta", "Ta", "Ta", "Ta", "Ta", "Ta", "Ta", "Ta", "Ta", "Ta", "Ta", "Ta", "Ta", "Ta", "Ta", "Ta", "Ta", "Ta", "Ta", "Ta", "Ta", "Ta", "Ta", "Ta", "Ta", "Ta", "Ta", "Ta", "Ta", "Ta", "Ta", "Ta", "Ta", "Ta", "Ta", "Ta", "Ta", "Ta", "Ta", "Ta", "Ta", "Ta", "Ta", "Ta", "Ta", "Ta", "Ta", "Ta", "Ta", "Ta", "Ta", "Ta", "Ta", "Ta", "Ta", "Ta", "Ta", "Ta", "Ta", "Ta", "Ta", "Ta", "Ta", "Ta", "Tl", "Ta", "Ta", "Ta", "Ta", "Ta", "Ta", "Ta", "Ta", "Ta", "Ta", "Ta", "Ta", "Ta", "Ta"], "cell": [[9.9156, 0.0, 0.0], [0.0, 7.390652, 0.0], [-0.110173, -1.354953, 21.16825]], "positions": [[2.350328, 5.753267, 16.461932], [0.712609, 3.472545, 17.20714], [2.367307, 1.21263, 17.731977], [0.704737, -0.946419, 18.566415], [2.354174, 4.17995, 19.353423], [0.698984, 1.949037, 20.056554], [2.350357, -0.232493, 20.771188], [0.822616, 6.244387, 0.377078], [2.455183, 4.056724, 1.132653], [0.804236, 1.839375, 1.831267], [2.446379, 6.97232, 2.62255], [0.794728, 4.827601, 3.470484], [2.44281, 2.51789, 3.993906], [0.745803, 0.22785, 4.739558], [2.397733, 2.827505, 15.158492], [0.74215, 0.500306, 15.18342], [2.452017, 5.733553, 13.840328], [0.777581, 3.453043, 13.101099], [2.424891, 1.175761, 12.599884], [0.779697, 6.37296, 11.715001], [2.438086, 4.134636, 10.94704], [0.789685, 1.884057, 10.288735], [2.443025, -0.347538, 9.520084], [0.792536, 4.838145, 8.635081], [2.4492, 2.581254, 8.115322], [0.836185, 0.294222, 7.397108], [2.44488, 5.519024, 6.044364], [0.786898, 3.171743, 6.046257], [5.654351, 5.752126, 16.460114], [4.019695, 3.472255, 17.207892], [5.672511, 1.211513, 17.734047], [4.013983, -0.946228, 18.566434], [5.660537, 4.176933, 19.346004], [4.008032, 1.949043, 20.056386], [5.658366, -0.24543, 20.785952], [4.090327, 6.244518, 0.376891], [5.763951, 4.064606, 1.155402], [4.0954, 1.839025, 1.831087], [5.702843, 6.959284, 2.499067], [4.103012, 4.828577, 3.469537], [5.735679, 2.569191, 3.97131], [4.103303, 0.228754, 4.736276], [5.704123, 2.824916, 15.156529], [4.046605, 0.500512, 15.185955], [5.756788, 5.730955, 13.838736], [4.081088, 3.453788, 13.101154], [5.728575, 1.176001, 12.604196], [4.090153, 6.372699, 11.714104], [5.74382, 4.131254, 10.949383], [4.09066, 1.884297, 10.288255], [5.740056, -0.351573, 9.516653], [4.090638, 4.839019, 8.635142], [5.748876, 2.577439, 8.124845], [4.08862, 0.296609, 7.391927], [5.718333, 5.494656, 6.182813], [4.106281, 3.174937, 6.044529], [8.961957, 5.752245, 16.460587], [7.323873, 3.471407, 17.210544], [8.97787, 1.21156, 17.733486], [7.316998, -0.949337, 18.562739], [8.964251, 4.177012, 19.345864], [7.311457, 1.951172, 20.049867], [8.95844, -0.245764, 20.785734], [7.415093, 6.244626, 0.383714], [9.062953, 4.064425, 1.155953], [7.408539, 1.844416, 1.807964], [9.106911, 6.959031, 2.500895], [7.408609, 4.804345, 3.457598], [9.06567, 2.566386, 3.974489], [7.379262, 0.225825, 4.707323], [9.005998, 2.824836, 15.156359], [7.352091, 0.496839, 15.187416], [9.062622, 5.730842, 13.839077], [7.386865, 3.45033, 13.098443], [9.036017, 1.175909, 12.604412], [7.392354, 6.371989, 11.718163], [9.047894, 4.131185, 10.949834], [7.397629, 1.872498, 10.285884], [9.059404, -0.351443, 9.518913], [7.39954, 4.874617, 8.638817], [9.063868, 2.577608, 8.124914], [7.421975, 0.373167, 7.461224], [9.087243, 5.491423, 6.178473], [7.402603, 3.253045, 6.080754]]}, "relaxed_by_dft_angstrom": {"symbols": ["Ta", "Ta", "Ta", "Ta", "Ta", "Ta", "Ta", "Ta", "Ta", "Ta", "Ta", "Ta", "Ta", "Ta", "Ta", "Ta", "Ta", "Ta", "Ta", "Ta", "Ta", "Ta", "Ta", "Ta", "Ta", "Ta", "Ta", "Ta", "Ta", "Ta", "Ta", "Ta", "Ta", "Ta", "Ta", "Ta", "Ta", "Ta", "Ta", "Ta", "Ta", "Ta", "Ta", "Ta", "Ta", "Ta", "Ta", "Ta", "Ta", "Ta", "Ta", "Ta", "Ta", "Ta", "Ta", "Ta", "Ta", "Ta", "Ta", "Ta", "Ta", "Ta", "Ta", "Ta", "Ta", "Ta", "Ta", "Ta", "Ta", "Tl", "Ta", "Ta", "Ta", "Ta", "Ta", "Ta", "Ta", "Ta", "Ta", "Ta", "Ta", "Ta", "Ta", "Ta"], "cell": [[9.9156, 0.0, 0.0], [0.0, 7.390652, 0.0], [-0.110173, -1.354953, 21.16825]], "positions": [[2.370119, 5.735995, 16.461854], [0.721923, 3.450995, 17.216384], [2.375272, 1.19197, 17.726305], [0.717832, -0.974122, 18.573415], [2.366934, 4.152802, 19.363187], [0.71003, 1.922671, 20.058441], [2.363896, -0.256962, 20.781084], [0.844555, 6.221915, 0.385254], [2.46861, 4.031961, 1.142987], [0.822388, 1.816655, 1.836977], [2.463986, 6.951541, 2.656151], [0.820765, 4.809392, 3.460699], [2.459781, 2.517974, 4.010594], [0.765763, 0.249411, 4.765882], [2.393442, 2.831552, 15.161445], [0.739974, 0.507166, 15.170422], [2.416665, 5.737363, 13.840812], [0.756758, 3.467997, 13.110408], [2.411309, 1.20138, 12.593472], [0.759155, 6.402228, 11.72463], [2.419092, 4.16672, 10.951877], [0.768489, 1.91753, 10.286395], [2.423399, -0.31518, 9.53391], [0.776764, 4.866805, 8.632036], [2.431106, 2.608158, 8.129179], [0.795563, 0.308781, 7.41023], [2.445526, 5.506378, 6.008399], [0.779193, 3.151135, 6.054884], [5.672948, 5.734307, 16.461325], [4.029458, 3.450771, 17.216338], [5.679351, 1.187384, 17.728712], [4.024682, -0.974073, 18.572671], [5.67228, 4.156978, 19.355965], [4.020978, 1.922498, 20.057752], [5.665798, -0.267458, 20.786452], [4.09647, 6.22185, 0.38416], [5.776133, 4.031298, 1.142218], [4.112948, 1.816915, 1.836351], [5.706605, 6.926894, 2.496594], [4.100719, 4.81038, 3.460698], [5.7457, 2.58051, 3.946457], [4.165083, 0.250198, 4.76312], [5.7052, 2.835374, 15.160167], [4.046638, 0.50736, 15.171186], [5.724689, 5.740366, 13.836269], [4.06468, 3.4688, 13.110855], [5.714967, 1.196353, 12.597593], [4.072765, 6.402473, 11.724295], [5.722091, 4.165772, 10.950769], [4.072725, 1.918553, 10.287195], [5.725229, -0.308844, 9.521341], [4.079192, 4.867929, 8.631974], [5.726977, 2.632375, 8.144038], [4.059765, 0.309869, 7.406673], [5.725386, 5.484423, 6.156415], [4.112716, 3.151414, 6.050836], [8.982054, 5.735058, 16.462289], [7.333584, 3.45094, 17.223471], [8.986701, 1.187504, 17.728853], [7.32868, -0.974471, 18.572738], [8.977658, 4.157388, 19.356161], [7.323559, 1.933913, 20.043776], [8.978355, -0.26742, 20.786784], [7.428852, 6.220035, 0.380824], [9.078559, 4.030546, 1.142767], [7.425697, 1.802942, 1.799438], [9.138922, 6.926109, 2.498948], [7.419385, 4.788521, 3.448113], [9.090865, 2.578291, 3.950202], [7.422502, 0.244795, 4.667865], [8.997825, 2.835489, 15.160127], [7.351036, 0.502876, 15.172788], [9.025327, 5.739142, 13.837305], [7.369016, 3.464153, 13.101614], [9.023663, 1.196196, 12.597161], [7.374549, 6.402618, 11.71694], [9.032709, 4.165619, 10.950433], [7.379666, 1.912173, 10.280369], [9.034628, -0.308655, 9.518011], [7.387191, 4.912662, 8.636101], [9.046648, 2.627844, 8.142792], [7.37297, 0.404563, 7.414991], [9.07688, 5.481747, 6.15334], [7.401463, 3.221746, 6.068464]]}}, {"cell": "Σ5(210) tilt boundary with one Tl", "site": "in place of one Ta, 0.1 Å from site 3, with like sites only 2.63 Å apart, 12 neighbours at 2.75–3.29 Å and the next at 4.29", "energy_from_the_grain_eV": -0.193, "k_mesh": [3, 5, 2], "energy_eV": -836822.4969825441, "stress_GPa": [[0.3375, -0.0057, -0.2096], [-0.0057, 0.7668, 0.4477], [-0.2096, 0.4477, 0.1765]], "total_site_moment_bohr_magnetons": 0.0, "start_made_by": "relaxation in the learned potential PET-OMat", "start_angstrom": {"symbols": ["Ta", "Ta", "Ta", "Ta", "Ta", "Ta", "Ta", "Ta", "Ta", "Ta", "Ta", "Ta", "Ta", "Ta", "Ta", "Ta", "Ta", "Ta", "Ta", "Ta", "Ta", "Ta", "Ta", "Ta", "Ta", "Tl", "Ta", "Ta", "Ta", "Ta", "Ta", "Ta", "Ta", "Ta", "Ta", "Ta", "Ta", "Ta", "Ta", "Ta", "Ta", "Ta", "Ta", "Ta", "Ta", "Ta", "Ta", "Ta", "Ta", "Ta", "Ta", "Ta", "Ta", "Ta", "Ta", "Ta", "Ta", "Ta", "Ta", "Ta", "Ta", "Ta", "Ta", "Ta", "Ta", "Ta", "Ta", "Ta", "Ta", "Ta", "Ta", "Ta", "Ta", "Ta", "Ta", "Ta", "Ta", "Ta", "Ta", "Ta", "Ta", "Ta", "Ta", "Ta"], "cell": [[9.9156, 0.0, 0.0], [0.0, 7.390652, 0.0], [-0.110173, -1.354953, 21.16825]], "positions": [[2.358573, 5.743832, 16.479681], [0.71503, 3.465973, 17.215646], [2.36954, 1.205991, 17.736685], [0.709602, -0.953395, 18.576003], [2.356742, 4.178817, 19.364256], [0.702827, 1.951018, 20.062246], [2.35356, -0.235913, 20.776367], [0.805862, 6.257378, 0.403522], [2.456186, 4.067115, 1.130058], [0.799877, 1.83123, 1.828945], [2.458168, 6.97769, 2.599562], [0.797066, 4.845674, 3.462203], [2.448316, 2.554078, 3.976585], [0.783059, 0.344739, 4.641832], [2.399464, 2.812472, 15.166636], [0.744444, 0.488432, 15.170138], [2.440029, 5.709253, 13.86647], [0.77226, 3.437906, 13.112178], [2.422863, 1.169155, 12.592147], [0.778849, 6.369226, 11.749903], [2.432682, 4.142232, 10.931135], [0.784343, 1.899642, 10.313949], [2.483227, -0.361459, 9.615332], [0.786517, 4.834746, 8.642411], [2.455746, 2.592926, 8.130857], [0.806761, 0.249555, 7.392512], [2.475922, 5.504172, 5.940166], [0.79025, 3.259758, 6.020463], [5.664017, 5.745634, 16.477088], [4.021339, 3.467675, 17.219318], [5.674519, 1.204664, 17.734623], [4.015702, -0.954271, 18.578441], [5.662228, 4.179984, 19.365951], [4.00977, 1.952018, 20.060729], [5.658023, -0.237764, 20.782776], [4.109854, 6.259056, 0.410303], [5.763255, 4.068328, 1.135213], [4.108401, 1.842204, 1.828938], [5.754158, 6.97693, 2.611239], [4.106691, 4.809449, 3.46112], [5.749137, 2.558382, 3.99323], [4.09856, 0.2764, 4.7176], [5.70081, 2.816754, 15.166277], [4.050829, 0.48674, 15.157474], [5.74831, 5.71337, 13.853404], [4.07553, 3.438919, 13.10526], [5.729067, 1.184956, 12.598921], [4.095185, 6.373479, 11.760757], [5.73967, 4.141453, 10.950499], [4.094901, 1.896345, 10.281701], [5.744738, -0.34221, 9.520536], [4.091753, 4.866591, 8.626599], [5.749681, 2.548977, 8.109224], [4.093428, 0.256246, 7.379353], [5.749115, 5.517021, 6.019957], [4.081248, 3.183063, 6.059612], [8.967348, 5.74475, 16.480783], [7.324921, 3.467264, 17.219195], [8.979214, 1.20572, 17.73651], [7.318953, -0.954901, 18.579613], [8.967467, 4.178659, 19.364595], [7.312031, 1.951803, 20.061409], [8.962473, -0.23634, 20.777062], [7.419105, 6.258878, 0.410885], [9.06904, 4.067139, 1.131195], [7.407599, 1.841349, 1.830002], [9.052716, 6.978401, 2.603998], [7.405652, 4.809004, 3.461751], [9.050591, 2.550265, 3.977692], [7.36373, 0.273513, 4.715803], [9.002626, 2.812104, 15.166442], [7.355028, 0.487363, 15.152868], [9.05939, 5.709159, 13.867119], [7.384362, 3.439171, 13.105422], [9.034144, 1.169597, 12.591638], [7.379998, 6.37392, 11.760515], [9.046714, 4.142122, 10.930904], [7.38997, 1.896516, 10.280794], [9.005909, -0.361633, 9.613535], [7.396434, 4.866169, 8.6261], [9.044926, 2.590982, 8.131544], [7.431312, 0.255298, 7.377899], [9.025975, 5.501368, 5.938841], [7.414089, 3.182956, 6.060231]]}, "relaxed_by_dft_angstrom": {"symbols": ["Ta", "Ta", "Ta", "Ta", "Ta", "Ta", "Ta", "Ta", "Ta", "Ta", "Ta", "Ta", "Ta", "Ta", "Ta", "Ta", "Ta", "Ta", "Ta", "Ta", "Ta", "Ta", "Ta", "Ta", "Ta", "Tl", "Ta", "Ta", "Ta", "Ta", "Ta", "Ta", "Ta", "Ta", "Ta", "Ta", "Ta", "Ta", "Ta", "Ta", "Ta", "Ta", "Ta", "Ta", "Ta", "Ta", "Ta", "Ta", "Ta", "Ta", "Ta", "Ta", "Ta", "Ta", "Ta", "Ta", "Ta", "Ta", "Ta", "Ta", "Ta", "Ta", "Ta", "Ta", "Ta", "Ta", "Ta", "Ta", "Ta", "Ta", "Ta", "Ta", "Ta", "Ta", "Ta", "Ta", "Ta", "Ta", "Ta", "Ta", "Ta", "Ta", "Ta", "Ta"], "cell": [[9.9156, 0.0, 0.0], [0.0, 7.390652, 0.0], [-0.110173, -1.354953, 21.16825]], "positions": [[2.36479, 5.761768, 16.49455], [0.721884, 3.482238, 17.203779], [2.373247, 1.222622, 17.736841], [0.716388, -0.940747, 18.586533], [2.362903, 4.190359, 19.361512], [0.710282, 1.967728, 20.058908], [2.361876, -0.218032, 20.781808], [0.815194, 6.283944, 0.406263], [2.468273, 4.093591, 1.129631], [0.811863, 1.861511, 1.827173], [2.464601, 7.009672, 2.610823], [0.804699, 4.869874, 3.451794], [2.466632, 2.600484, 3.958256], [0.815258, 0.372335, 4.700448], [2.402869, 2.801882, 15.164067], [0.741801, 0.481885, 15.155907], [2.430277, 5.674328, 13.87761], [0.761635, 3.406325, 13.119766], [2.419312, 1.135735, 12.582687], [0.766777, 6.328499, 11.760805], [2.420301, 4.104209, 10.947681], [0.771538, 1.850808, 10.320565], [2.484438, -0.395523, 9.631731], [0.776958, 4.822063, 8.644647], [2.450678, 2.60313, 8.157661], [0.773527, 0.261917, 7.443005], [2.460551, 5.479716, 5.91644], [0.793369, 3.193755, 6.030693], [5.672278, 5.773125, 16.485514], [4.026959, 3.48648, 17.213161], [5.67896, 1.223127, 17.731771], [4.024464, -0.939899, 18.586741], [5.670256, 4.192362, 19.362406], [4.016182, 1.969948, 20.056186], [5.667167, -0.213772, 20.785532], [4.113841, 6.283652, 0.405877], [5.77189, 4.09326, 1.133902], [4.119327, 1.863621, 1.826248], [5.766683, 6.997714, 2.603414], [4.11049, 4.830912, 3.462121], [5.761809, 2.583203, 3.982594], [4.135651, 0.288357, 4.707427], [5.698784, 2.8274, 15.157413], [4.049802, 0.488091, 15.148947], [5.727581, 5.682501, 13.857544], [4.0657, 3.400242, 13.095816], [5.72074, 1.151878, 12.585971], [4.087786, 6.336465, 11.753939], [5.728944, 4.110192, 10.940208], [4.083905, 1.866081, 10.274324], [5.7319, -0.370354, 9.483771], [4.09366, 4.847713, 8.638107], [5.73668, 2.535757, 8.086533], [4.024948, 0.265649, 7.35264], [5.749519, 5.515372, 6.069405], [4.07557, 3.164721, 6.053339], [8.981423, 5.762451, 16.494299], [7.331581, 3.486695, 17.211606], [8.983988, 1.222847, 17.736524], [7.323891, -0.93986, 18.586526], [8.976463, 4.1903, 19.361011], [7.320587, 1.969763, 20.055859], [8.971791, -0.218163, 20.781595], [7.433415, 6.283538, 0.405811], [9.074293, 4.093509, 1.129923], [7.421453, 1.863294, 1.827119], [9.071418, 7.01079, 2.613384], [7.417205, 4.830302, 3.462247], [9.059066, 2.59768, 3.960003], [7.392311, 0.287094, 4.704395], [8.99777, 2.801002, 15.163831], [7.349518, 0.488612, 15.147854], [9.024839, 5.674809, 13.876966], [7.373473, 3.400721, 13.096523], [9.019932, 1.136156, 12.582833], [7.361663, 6.336594, 11.753671], [9.03587, 4.103867, 10.947737], [7.375547, 1.866704, 10.273655], [8.976408, -0.395673, 9.629985], [7.37779, 4.846898, 8.638063], [9.023815, 2.60168, 8.15405], [7.437711, 0.266696, 7.349578], [9.040942, 5.47847, 5.918896], [7.421839, 3.166586, 6.051995]]}}], "run_times": ["r²SCAN equation of state in the DFT code (1 atoms): 13 s on 16 vCPUs (Intel Xeon).", "vibrations with the learned potential PET-OMat (128 atoms): 99 s on 16 vCPUs (AMD EPYC).", "search for sites, and vibrations, with the learned potential PET-OMat, 4 runs (80 to 128 atoms): 94 to 245 s each on 16 vCPUs (AMD EPYC).", "r²SCAN relaxation, 13 runs (80 to 128 atoms): 41 to 1,227 s each on 16 vCPUs (AMD EPYC, Intel Xeon).", "search for the boundary's structure with the learned potential PET-OMat, 3 runs (80 to 108 atoms): 35 to 61 s each on 16 vCPUs (AMD EPYC)."]}